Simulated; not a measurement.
{"series": "A free film of tetragonal (P4₂/nmc) ZrO2 with (112) faces, 8 layers of cations thick, at its crystal's own lattice, with both faces ended alike", "what_changes": "the ending", "about": "These values are gathered from the members' own records, and the series may have further members that aren't given here. A pair of members is compared in the methods that have both. The methods disagree on it if two put it in opposite orders, each by more than any stated margin, and it's otherwise too close to tell if one is within that margin. Signs are counted likewise. A percentage is null where the mean size is within the margin. Agreement between methods doesn't show that they're right.", "quantities": [{"quantity": "the film's gap, in eV", "methods_and_checks": [{"for": ["bare"], "about": "Single points, in VASP unless another code is named, on r²SCAN+rVV10 structures that the learned potential PET-MAD searched, at 0 K with static nuclei. One-shot HSE06 is HSE06's energy and levels on r²SCAN+rVV10's orbitals, without self-consistency. The crystals' ionisation energies in HSE06, one-shot or self-consistent, against 9 from photoemission on oxides and GaN: 7% off on average (our mark is 10%), and 3 are too large in size; the changes between them are 71% off (mark 50%), and 24 of 27 go the right way. This missed our marks. A search with twice the effort, from another seed, found a lower form, by over 0.02 J/m², in 0 of 40 bare films that keep their phase. The largest gain was 0.00 J/m², or 0% of their mean surface energy. The records give the forms so found, but a film with no such start may have missed as much. One-shot gaps are wider than self-consistent ones by 10% in TiO2, 32% in CeO2, and within 5% of them in our other compounds that had both."}, {"for": ["1 × (H2O taken up) on each face", "2 × (H2O taken up) on each face", "3 × (H2O taken up) on each face", "4 × (H2O taken up) on each face", "5 × (H2O taken up) on each face", "1 × (HF taken up) on each face", "3 × (HF taken up) on each face", "1 × (HCl taken up) on each face", "3 × (HCl taken up) on each face", "1 × (NH3 taken up) on each face", "3 × (NH3 taken up) on each face", "1 × (O replaced by NH) on each face", "3 × (O replaced by NH) on each face"], "about": "Single points, in VASP unless another code is named, on r²SCAN+rVV10 structures that the learned potential PET-MAD searched, at 0 K with static nuclei. One-shot HSE06 is HSE06's energy and levels on r²SCAN+rVV10's orbitals, without self-consistency. The crystals' ionisation energies in HSE06, one-shot or self-consistent, against 9 from photoemission on oxides and GaN: 7% off on average (our mark is 10%), and 3 are too large in size; the changes between them are 71% off (mark 50%), and 24 of 27 go the right way. This missed our marks. A search with twice the effort, from another seed, found a lower form, by over 0.02 J/m², in 3 of 34 films with an ending or moved ions that keep their phase. The largest gain was 0.09 J/m², or 8% of their mean surface energy. The records give the forms so found, but a film with no such start may have missed as much. With hydrogen on the faces, the levels depend on which of several nearly tied arrangements is lowest. In 33 of our first 94 watered films with several forms, those within 0.1 eV of each other differed by over 0.5 eV in the vacuum's step, and by up to 1.9 eV, or 30% of an ionisation energy. One-shot gaps are wider than self-consistent ones by 10% in TiO2, 32% in CeO2, and within 5% of them in our other compounds that had both."}, {"for": ["1 × (O replaced by 2 F) on each face", "2 × (O replaced by 2 F) on each face", "3 × (O replaced by 2 F) on each face", "1 × (O replaced by 2 Cl) on each face", "1 × (3 O replaced by 2 N) on each face", "1 × (O added as a peroxide) on each face", "3 × (O added as a peroxide) on each face"], "about": "Single points, in VASP unless another code is named, on r²SCAN+rVV10 structures that the learned potential PET-MAD searched, at 0 K with static nuclei. One-shot HSE06 is HSE06's energy and levels on r²SCAN+rVV10's orbitals, without self-consistency. The crystals' ionisation energies in HSE06, one-shot or self-consistent, against 9 from photoemission on oxides and GaN: 7% off on average (our mark is 10%), and 3 are too large in size; the changes between them are 71% off (mark 50%), and 24 of 27 go the right way. This missed our marks. A search with twice the effort, from another seed, found a lower form, by over 0.02 J/m², in 3 of 34 films with an ending or moved ions that keep their phase. The largest gain was 0.09 J/m², or 8% of their mean surface energy. The records give the forms so found, but a film with no such start may have missed as much. One-shot gaps are wider than self-consistent ones by 10% in TiO2, 32% in CeO2, and within 5% of them in our other compounds that had both."}], "members": [{"member": "bare", "note": "A film that we count as having left this phase is 0.11 J/m² lower in r²SCAN+rVV10. Any faces with which it leaves its phase are passed over, so its faces needn't be those that it has at other thicknesses.", "r²SCAN+rVV10": 3.97, "one-shot HSE06": 5.18, "HSE06": 5.07}, {"member": "1 × (H2O taken up) on each face", "note": "A film that we count as having left this phase is 0.03 J/m² lower in r²SCAN+rVV10. The bare film that its change counts from is only metastable, 0.11 J/m² over one that has left the phase, in r²SCAN+rVV10.", "r²SCAN+rVV10": 4.46, "one-shot HSE06": 5.72}, {"member": "2 × (H2O taken up) on each face", "note": "A film that we count as having left this phase is 0.10 J/m² lower in r²SCAN+rVV10. Any faces with which it leaves its phase are passed over, so its faces needn't be those that it has at other thicknesses. The bare film that its change counts from is only metastable, 0.11 J/m² over one that has left the phase, in r²SCAN+rVV10.", "r²SCAN+rVV10": 4.75, "one-shot HSE06": 5.97}, {"member": "3 × (H2O taken up) on each face", "note": "A film that we count as having left this phase is 0.22 J/m² lower in r²SCAN+rVV10. Any faces with which it leaves its phase are passed over, so its faces needn't be those that it has at other thicknesses. The bare film that its change counts from is only metastable, 0.11 J/m² over one that has left the phase, in r²SCAN+rVV10. Some of its molecules are on no cation, and its levels depend on how those are turned, so they aren't compared."}, {"member": "4 × (H2O taken up) on each face", "note": "A film that we count as having left this phase is 0.14 J/m² lower in r²SCAN+rVV10. Any faces with which it leaves its phase are passed over, so its faces needn't be those that it has at other thicknesses. The bare film that its change counts from is only metastable, 0.11 J/m² over one that has left the phase, in r²SCAN+rVV10.", "r²SCAN+rVV10": 4.75, "one-shot HSE06": 5.98}, {"member": "5 × (H2O taken up) on each face", "note": "A film that we count as having left this phase is 0.19 J/m² lower in r²SCAN+rVV10. Any faces with which it leaves its phase are passed over, so its faces needn't be those that it has at other thicknesses. The bare film that its change counts from is only metastable, 0.11 J/m² over one that has left the phase, in r²SCAN+rVV10. Some of its molecules are on no cation, and its levels depend on how those are turned, so they aren't compared."}, {"member": "1 × (HF taken up) on each face", "note": "A film that we count as having left this phase is 0.10 J/m² lower in r²SCAN+rVV10. Any faces with which it leaves its phase are passed over, so its faces needn't be those that it has at other thicknesses. The bare film that its change counts from is only metastable, 0.11 J/m² over one that has left the phase, in r²SCAN+rVV10.", "r²SCAN+rVV10": 4.46, "one-shot HSE06": 5.72}, {"member": "3 × (HF taken up) on each face", "note": "A film that we count as having left this phase is 0.11 J/m² lower in r²SCAN+rVV10. Any faces with which it leaves its phase are passed over, so its faces needn't be those that it has at other thicknesses. The bare film that its change counts from is only metastable, 0.11 J/m² over one that has left the phase, in r²SCAN+rVV10.", "r²SCAN+rVV10": 4.74, "one-shot HSE06": 5.98}, {"member": "1 × (HCl taken up) on each face", "note": "A film that we count as having left this phase is 0.17 J/m² lower in r²SCAN+rVV10. Any faces with which it leaves its phase are passed over, so its faces needn't be those that it has at other thicknesses. The bare film that its change counts from is only metastable, 0.11 J/m² over one that has left the phase, in r²SCAN+rVV10.", "r²SCAN+rVV10": 4.32, "one-shot HSE06": 5.54}, {"member": "3 × (HCl taken up) on each face", "note": "A film that we count as having left this phase is 0.04 J/m² lower in r²SCAN+rVV10. The bare film that its change counts from is only metastable, 0.11 J/m² over one that has left the phase, in r²SCAN+rVV10.", "r²SCAN+rVV10": 4.1, "one-shot HSE06": 5.19}, {"member": "1 × (NH3 taken up) on each face", "note": "A film that we count as having left this phase is 0.06 J/m² lower in r²SCAN+rVV10. The bare film that its change counts from is only metastable, 0.11 J/m² over one that has left the phase, in r²SCAN+rVV10.", "r²SCAN+rVV10": 3.71, "one-shot HSE06": 4.89}, {"member": "3 × (NH3 taken up) on each face", "note": "A film that we count as having left this phase is 0.19 J/m² lower in r²SCAN+rVV10. Any faces with which it leaves its phase are passed over, so its faces needn't be those that it has at other thicknesses. The bare film that its change counts from is only metastable, 0.11 J/m² over one that has left the phase, in r²SCAN+rVV10. Some of its molecules are on no cation, and its levels depend on how those are turned, so they aren't compared."}, {"member": "1 × (O replaced by 2 F) on each face", "note": "A film that we count as having left this phase is 0.12 J/m² lower in r²SCAN+rVV10. Any faces with which it leaves its phase are passed over, so its faces needn't be those that it has at other thicknesses. The bare film that its change counts from is only metastable, 0.11 J/m² over one that has left the phase, in r²SCAN+rVV10.", "r²SCAN+rVV10": 4.43, "one-shot HSE06": 5.68, "HSE06": 5.56}, {"member": "2 × (O replaced by 2 F) on each face", "note": "A film that we count as having left this phase is 0.02 J/m² lower in r²SCAN+rVV10. The bare film that its change counts from is only metastable, 0.11 J/m² over one that has left the phase, in r²SCAN+rVV10.", "r²SCAN+rVV10": 4.8, "one-shot HSE06": 6.03}, {"member": "3 × (O replaced by 2 F) on each face", "note": "It was cut through a plane of cations, which left at least one face grooved or stepped, with its outer plane only partly filled. Its layers here are equal groups of cations in order of their heights as cut, and one may span two planes. It lies on another cut of the crystal than the one that breaks the fewest bonds, on which it ended higher or left its phase. Like films may lie on either cut, and a difference between them can be mainly due to that. The bare film that its change counts from lies on another cut of the crystal, so that change includes rearranging the film from one cut to the other. The bare film that its change counts from is only metastable, 0.11 J/m² over one that has left the phase, in r²SCAN+rVV10.", "r²SCAN+rVV10": 4.78, "one-shot HSE06": 6.01}, {"member": "1 × (O replaced by 2 Cl) on each face", "note": "A film that we count as having left this phase is 0.10 J/m² lower in r²SCAN+rVV10. The bare film that its change counts from is only metastable, 0.11 J/m² over one that has left the phase, in r²SCAN+rVV10.", "r²SCAN+rVV10": 3.89, "one-shot HSE06": 5.04}, {"member": "1 × (O replaced by NH) on each face", "note": "The bare film that its change counts from is only metastable, 0.11 J/m² over one that has left the phase, in r²SCAN+rVV10.", "r²SCAN+rVV10": 3.96, "one-shot HSE06": 5.13, "HSE06": 5.03}, {"member": "3 × (O replaced by NH) on each face", "note": "The bare film that its change counts from is only metastable, 0.11 J/m² over one that has left the phase, in r²SCAN+rVV10.", "r²SCAN+rVV10": 3.65, "one-shot HSE06": 4.5, "HSE06": 4.32}, {"member": "1 × (3 O replaced by 2 N) on each face", "note": "A film that we count as having left this phase is 0.08 J/m² lower in r²SCAN+rVV10. The bare film that its change counts from is only metastable, 0.11 J/m² over one that has left the phase, in r²SCAN+rVV10.", "r²SCAN+rVV10": 3.66, "one-shot HSE06": 4.59, "HSE06": 4.52}, {"member": "1 × (O added as a peroxide) on each face", "note": "The bare film that its change counts from is only metastable, 0.11 J/m² over one that has left the phase, in r²SCAN+rVV10.", "r²SCAN+rVV10": 3.78, "one-shot HSE06": 5.19, "HSE06": 5.09}, {"member": "3 × (O added as a peroxide) on each face", "note": "The bare film that its change counts from is only metastable, 0.11 J/m² over one that has left the phase, in r²SCAN+rVV10.", "r²SCAN+rVV10": 3.0, "one-shot HSE06": 4.46}], "agreement": {"margin": 0.05, "all methods": {"on_each_member's_sign": {"agree": 18, "disagree": 0}, "on_each_pair's_order": {"agree": 131, "disagree": 2, "too_close_to_tell": 20}}, "one-shot HSE06 against r²SCAN+rVV10": {"on_each_member's_sign": {"agree": 18, "disagree": 0}, "on_each_pair's_order": {"agree": 131, "disagree": 2, "too_close_to_tell": 20}, "mean_difference": 1.2, "mean_absolute_difference_as_percent_of_the_mean_size": 28.7, "mean_absolute_difference_in_changes_between_members_as_percent_of_their_mean_size": 24.8}, "HSE06 against r²SCAN+rVV10": {"on_each_member's_sign": {"agree": 6, "disagree": 0}, "on_each_pair's_order": {"agree": 11, "disagree": 1, "too_close_to_tell": 3}, "mean_difference": 1.02, "mean_absolute_difference_as_percent_of_the_mean_size": 26.2, "mean_absolute_difference_in_changes_between_members_as_percent_of_their_mean_size": 80.6}}}, {"quantity": "the crystal's ionisation energy through the film's faces, as their mean, in eV", "methods_and_checks": [{"for": ["bare"], "about": "Single points, in VASP unless another code is named, on r²SCAN+rVV10 structures that the learned potential PET-MAD searched, at 0 K with static nuclei. One-shot HSE06 is HSE06's energy and levels on r²SCAN+rVV10's orbitals, without self-consistency. The crystals' ionisation energies in HSE06, one-shot or self-consistent, against 9 from photoemission on oxides and GaN: 7% off on average (our mark is 10%), and 3 are too large in size; the changes between them are 71% off (mark 50%), and 24 of 27 go the right way. This missed our marks. A search with twice the effort, from another seed, found a lower form, by over 0.02 J/m², in 0 of 40 bare films that keep their phase. The largest gain was 0.00 J/m², or 0% of their mean surface energy. The records give the forms so found, but a film with no such start may have missed as much. One-shot gaps are wider than self-consistent ones by 10% in TiO2, 32% in CeO2, and within 5% of them in our other compounds that had both."}, {"for": ["1 × (H2O taken up) on each face", "2 × (H2O taken up) on each face", "3 × (H2O taken up) on each face", "4 × (H2O taken up) on each face", "5 × (H2O taken up) on each face", "1 × (HF taken up) on each face", "3 × (HF taken up) on each face", "1 × (HCl taken up) on each face", "3 × (HCl taken up) on each face", "1 × (NH3 taken up) on each face", "3 × (NH3 taken up) on each face", "1 × (O replaced by NH) on each face", "3 × (O replaced by NH) on each face"], "about": "Single points, in VASP unless another code is named, on r²SCAN+rVV10 structures that the learned potential PET-MAD searched, at 0 K with static nuclei. One-shot HSE06 is HSE06's energy and levels on r²SCAN+rVV10's orbitals, without self-consistency. The crystals' ionisation energies in HSE06, one-shot or self-consistent, against 9 from photoemission on oxides and GaN: 7% off on average (our mark is 10%), and 3 are too large in size; the changes between them are 71% off (mark 50%), and 24 of 27 go the right way. This missed our marks. A search with twice the effort, from another seed, found a lower form, by over 0.02 J/m², in 3 of 34 films with an ending or moved ions that keep their phase. The largest gain was 0.09 J/m², or 8% of their mean surface energy. The records give the forms so found, but a film with no such start may have missed as much. With hydrogen on the faces, the levels depend on which of several nearly tied arrangements is lowest. In 33 of our first 94 watered films with several forms, those within 0.1 eV of each other differed by over 0.5 eV in the vacuum's step, and by up to 1.9 eV, or 30% of an ionisation energy. One-shot gaps are wider than self-consistent ones by 10% in TiO2, 32% in CeO2, and within 5% of them in our other compounds that had both."}, {"for": ["1 × (O replaced by 2 F) on each face", "2 × (O replaced by 2 F) on each face", "3 × (O replaced by 2 F) on each face", "1 × (O replaced by 2 Cl) on each face", "1 × (3 O replaced by 2 N) on each face", "1 × (O added as a peroxide) on each face", "3 × (O added as a peroxide) on each face"], "about": "Single points, in VASP unless another code is named, on r²SCAN+rVV10 structures that the learned potential PET-MAD searched, at 0 K with static nuclei. One-shot HSE06 is HSE06's energy and levels on r²SCAN+rVV10's orbitals, without self-consistency. The crystals' ionisation energies in HSE06, one-shot or self-consistent, against 9 from photoemission on oxides and GaN: 7% off on average (our mark is 10%), and 3 are too large in size; the changes between them are 71% off (mark 50%), and 24 of 27 go the right way. This missed our marks. A search with twice the effort, from another seed, found a lower form, by over 0.02 J/m², in 3 of 34 films with an ending or moved ions that keep their phase. The largest gain was 0.09 J/m², or 8% of their mean surface energy. The records give the forms so found, but a film with no such start may have missed as much. One-shot gaps are wider than self-consistent ones by 10% in TiO2, 32% in CeO2, and within 5% of them in our other compounds that had both."}], "members": [{"member": "bare", "note": "A film that we count as having left this phase is 0.11 J/m² lower in r²SCAN+rVV10. Any faces with which it leaves its phase are passed over, so its faces needn't be those that it has at other thicknesses.", "r²SCAN+rVV10": 7.09, "one-shot HSE06": 7.82, "HSE06": 7.79}, {"member": "1 × (H2O taken up) on each face", "note": "A film that we count as having left this phase is 0.03 J/m² lower in r²SCAN+rVV10. The bare film that its change counts from is only metastable, 0.11 J/m² over one that has left the phase, in r²SCAN+rVV10.", "r²SCAN+rVV10": 7.67, "one-shot HSE06": 8.39}, {"member": "2 × (H2O taken up) on each face", "note": "A film that we count as having left this phase is 0.10 J/m² lower in r²SCAN+rVV10. Any faces with which it leaves its phase are passed over, so its faces needn't be those that it has at other thicknesses. The bare film that its change counts from is only metastable, 0.11 J/m² over one that has left the phase, in r²SCAN+rVV10.", "r²SCAN+rVV10": 6.98, "one-shot HSE06": 7.7}, {"member": "3 × (H2O taken up) on each face", "note": "A film that we count as having left this phase is 0.22 J/m² lower in r²SCAN+rVV10. Any faces with which it leaves its phase are passed over, so its faces needn't be those that it has at other thicknesses. The bare film that its change counts from is only metastable, 0.11 J/m² over one that has left the phase, in r²SCAN+rVV10. Some of its molecules are on no cation, and its levels depend on how those are turned, so they aren't compared."}, {"member": "4 × (H2O taken up) on each face", "note": "A film that we count as having left this phase is 0.14 J/m² lower in r²SCAN+rVV10. Any faces with which it leaves its phase are passed over, so its faces needn't be those that it has at other thicknesses. The bare film that its change counts from is only metastable, 0.11 J/m² over one that has left the phase, in r²SCAN+rVV10.", "r²SCAN+rVV10": 6.36, "one-shot HSE06": 7.08}, {"member": "5 × (H2O taken up) on each face", "note": "A film that we count as having left this phase is 0.19 J/m² lower in r²SCAN+rVV10. Any faces with which it leaves its phase are passed over, so its faces needn't be those that it has at other thicknesses. The bare film that its change counts from is only metastable, 0.11 J/m² over one that has left the phase, in r²SCAN+rVV10. Some of its molecules are on no cation, and its levels depend on how those are turned, so they aren't compared."}, {"member": "1 × (HF taken up) on each face", "note": "A film that we count as having left this phase is 0.10 J/m² lower in r²SCAN+rVV10. Any faces with which it leaves its phase are passed over, so its faces needn't be those that it has at other thicknesses. The bare film that its change counts from is only metastable, 0.11 J/m² over one that has left the phase, in r²SCAN+rVV10.", "r²SCAN+rVV10": 8.6, "one-shot HSE06": 9.32}, {"member": "3 × (HF taken up) on each face", "note": "A film that we count as having left this phase is 0.11 J/m² lower in r²SCAN+rVV10. Any faces with which it leaves its phase are passed over, so its faces needn't be those that it has at other thicknesses. The bare film that its change counts from is only metastable, 0.11 J/m² over one that has left the phase, in r²SCAN+rVV10.", "r²SCAN+rVV10": 7.99, "one-shot HSE06": 8.71}, {"member": "1 × (HCl taken up) on each face", "note": "A film that we count as having left this phase is 0.17 J/m² lower in r²SCAN+rVV10. Any faces with which it leaves its phase are passed over, so its faces needn't be those that it has at other thicknesses. The bare film that its change counts from is only metastable, 0.11 J/m² over one that has left the phase, in r²SCAN+rVV10.", "r²SCAN+rVV10": 8.74, "one-shot HSE06": 9.46}, {"member": "3 × (HCl taken up) on each face", "note": "A film that we count as having left this phase is 0.04 J/m² lower in r²SCAN+rVV10. The bare film that its change counts from is only metastable, 0.11 J/m² over one that has left the phase, in r²SCAN+rVV10.", "r²SCAN+rVV10": 8.79, "one-shot HSE06": 9.51}, {"member": "1 × (NH3 taken up) on each face", "note": "A film that we count as having left this phase is 0.06 J/m² lower in r²SCAN+rVV10. The bare film that its change counts from is only metastable, 0.11 J/m² over one that has left the phase, in r²SCAN+rVV10.", "r²SCAN+rVV10": 7.44, "one-shot HSE06": 8.16}, {"member": "3 × (NH3 taken up) on each face", "note": "A film that we count as having left this phase is 0.19 J/m² lower in r²SCAN+rVV10. Any faces with which it leaves its phase are passed over, so its faces needn't be those that it has at other thicknesses. The bare film that its change counts from is only metastable, 0.11 J/m² over one that has left the phase, in r²SCAN+rVV10. Some of its molecules are on no cation, and its levels depend on how those are turned, so they aren't compared."}, {"member": "1 × (O replaced by 2 F) on each face", "note": "A film that we count as having left this phase is 0.12 J/m² lower in r²SCAN+rVV10. Any faces with which it leaves its phase are passed over, so its faces needn't be those that it has at other thicknesses. The bare film that its change counts from is only metastable, 0.11 J/m² over one that has left the phase, in r²SCAN+rVV10.", "r²SCAN+rVV10": 8.8, "one-shot HSE06": 9.52, "HSE06": 9.6}, {"member": "2 × (O replaced by 2 F) on each face", "note": "A film that we count as having left this phase is 0.02 J/m² lower in r²SCAN+rVV10. The bare film that its change counts from is only metastable, 0.11 J/m² over one that has left the phase, in r²SCAN+rVV10.", "r²SCAN+rVV10": 9.45, "one-shot HSE06": 10.17}, {"member": "3 × (O replaced by 2 F) on each face", "note": "It was cut through a plane of cations, which left at least one face grooved or stepped, with its outer plane only partly filled. Its layers here are equal groups of cations in order of their heights as cut, and one may span two planes. It lies on another cut of the crystal than the one that breaks the fewest bonds, on which it ended higher or left its phase. Like films may lie on either cut, and a difference between them can be mainly due to that. The bare film that its change counts from lies on another cut of the crystal, so that change includes rearranging the film from one cut to the other. The bare film that its change counts from is only metastable, 0.11 J/m² over one that has left the phase, in r²SCAN+rVV10.", "r²SCAN+rVV10": 9.53, "one-shot HSE06": 10.25}, {"member": "1 × (O replaced by 2 Cl) on each face", "note": "A film that we count as having left this phase is 0.10 J/m² lower in r²SCAN+rVV10. The bare film that its change counts from is only metastable, 0.11 J/m² over one that has left the phase, in r²SCAN+rVV10.", "r²SCAN+rVV10": 9.16, "one-shot HSE06": 9.89}, {"member": "1 × (O replaced by NH) on each face", "note": "The bare film that its change counts from is only metastable, 0.11 J/m² over one that has left the phase, in r²SCAN+rVV10.", "r²SCAN+rVV10": 6.54, "one-shot HSE06": 7.26, "HSE06": 7.17}, {"member": "3 × (O replaced by NH) on each face", "note": "The bare film that its change counts from is only metastable, 0.11 J/m² over one that has left the phase, in r²SCAN+rVV10.", "r²SCAN+rVV10": 5.57, "one-shot HSE06": 6.3, "HSE06": 6.18}, {"member": "1 × (3 O replaced by 2 N) on each face", "note": "A film that we count as having left this phase is 0.08 J/m² lower in r²SCAN+rVV10. The bare film that its change counts from is only metastable, 0.11 J/m² over one that has left the phase, in r²SCAN+rVV10.", "r²SCAN+rVV10": 6.03, "one-shot HSE06": 6.76, "HSE06": 6.63}, {"member": "1 × (O added as a peroxide) on each face", "note": "The bare film that its change counts from is only metastable, 0.11 J/m² over one that has left the phase, in r²SCAN+rVV10.", "r²SCAN+rVV10": 7.46, "one-shot HSE06": 8.18, "HSE06": 8.17}, {"member": "3 × (O added as a peroxide) on each face", "note": "The bare film that its change counts from is only metastable, 0.11 J/m² over one that has left the phase, in r²SCAN+rVV10.", "r²SCAN+rVV10": 8.71, "one-shot HSE06": 9.44}], "agreement": {"margin": 0.05, "all methods": {"on_each_member's_sign": {"agree": 18, "disagree": 0}, "on_each_pair's_order": {"agree": 149, "disagree": 0, "too_close_to_tell": 4}}, "one-shot HSE06 against r²SCAN+rVV10": {"on_each_member's_sign": {"agree": 18, "disagree": 0}, "on_each_pair's_order": {"agree": 149, "disagree": 0, "too_close_to_tell": 4}, "mean_difference": 0.723, "mean_absolute_difference_as_percent_of_the_mean_size": 9.2, "mean_absolute_difference_in_changes_between_members_as_percent_of_their_mean_size": 0.3}, "HSE06 against r²SCAN+rVV10": {"on_each_member's_sign": {"agree": 6, "disagree": 0}, "on_each_pair's_order": {"agree": 15, "disagree": 0}, "mean_difference": 0.675, "mean_absolute_difference_as_percent_of_the_mean_size": 9.8, "mean_absolute_difference_in_changes_between_members_as_percent_of_their_mean_size": 6.5}}}, {"quantity": "the mean surface stress, in N/m", "methods_and_checks": [{"for": ["bare"], "about": "Single points, in VASP unless another code is named, on r²SCAN+rVV10 structures that the learned potential PET-MAD searched, at 0 K with static nuclei. One-shot HSE06 is HSE06's energy and levels on r²SCAN+rVV10's orbitals, without self-consistency. It hasn't been checked against measurements. A search with twice the effort, from another seed, found a lower form, by over 0.02 J/m², in 0 of 40 bare films that keep their phase. The largest gain was 0.00 J/m², or 0% of their mean surface energy. The records give the forms so found, but a film with no such start may have missed as much."}, {"for": ["1 × (H2O taken up) on each face", "2 × (H2O taken up) on each face", "3 × (H2O taken up) on each face", "4 × (H2O taken up) on each face", "5 × (H2O taken up) on each face", "1 × (HF taken up) on each face", "3 × (HF taken up) on each face", "1 × (HCl taken up) on each face", "3 × (HCl taken up) on each face", "1 × (NH3 taken up) on each face", "3 × (NH3 taken up) on each face", "1 × (O replaced by 2 F) on each face", "2 × (O replaced by 2 F) on each face", "3 × (O replaced by 2 F) on each face", "1 × (O replaced by 2 Cl) on each face", "1 × (O replaced by NH) on each face", "3 × (O replaced by NH) on each face", "1 × (3 O replaced by 2 N) on each face", "1 × (O added as a peroxide) on each face", "3 × (O added as a peroxide) on each face"], "about": "Single points, in VASP unless another code is named, on r²SCAN+rVV10 structures that the learned potential PET-MAD searched, at 0 K with static nuclei. One-shot HSE06 is HSE06's energy and levels on r²SCAN+rVV10's orbitals, without self-consistency. It hasn't been checked against measurements. A search with twice the effort, from another seed, found a lower form, by over 0.02 J/m², in 3 of 34 films with an ending or moved ions that keep their phase. The largest gain was 0.09 J/m², or 8% of their mean surface energy. The records give the forms so found, but a film with no such start may have missed as much."}], "members": [{"member": "bare", "note": "A film that we count as having left this phase is 0.11 J/m² lower in r²SCAN+rVV10. Any faces with which it leaves its phase are passed over, so its faces needn't be those that it has at other thicknesses.", "r²SCAN+rVV10": 1.43}, {"member": "1 × (H2O taken up) on each face", "note": "A film that we count as having left this phase is 0.03 J/m² lower in r²SCAN+rVV10. The bare film that its change counts from is only metastable, 0.11 J/m² over one that has left the phase, in r²SCAN+rVV10.", "r²SCAN+rVV10": 0.52}, {"member": "2 × (H2O taken up) on each face", "note": "A film that we count as having left this phase is 0.10 J/m² lower in r²SCAN+rVV10. Any faces with which it leaves its phase are passed over, so its faces needn't be those that it has at other thicknesses. The bare film that its change counts from is only metastable, 0.11 J/m² over one that has left the phase, in r²SCAN+rVV10.", "r²SCAN+rVV10": 0.38}, {"member": "3 × (H2O taken up) on each face", "note": "A film that we count as having left this phase is 0.22 J/m² lower in r²SCAN+rVV10. Any faces with which it leaves its phase are passed over, so its faces needn't be those that it has at other thicknesses. The bare film that its change counts from is only metastable, 0.11 J/m² over one that has left the phase, in r²SCAN+rVV10. Some of its molecules are on no cation, and its levels depend on how those are turned, so they aren't compared.", "r²SCAN+rVV10": -0.2}, {"member": "4 × (H2O taken up) on each face", "note": "A film that we count as having left this phase is 0.14 J/m² lower in r²SCAN+rVV10. Any faces with which it leaves its phase are passed over, so its faces needn't be those that it has at other thicknesses. The bare film that its change counts from is only metastable, 0.11 J/m² over one that has left the phase, in r²SCAN+rVV10.", "r²SCAN+rVV10": 1.11}, {"member": "5 × (H2O taken up) on each face", "note": "A film that we count as having left this phase is 0.19 J/m² lower in r²SCAN+rVV10. Any faces with which it leaves its phase are passed over, so its faces needn't be those that it has at other thicknesses. The bare film that its change counts from is only metastable, 0.11 J/m² over one that has left the phase, in r²SCAN+rVV10. Some of its molecules are on no cation, and its levels depend on how those are turned, so they aren't compared.", "r²SCAN+rVV10": -0.1}, {"member": "1 × (HF taken up) on each face", "note": "A film that we count as having left this phase is 0.10 J/m² lower in r²SCAN+rVV10. Any faces with which it leaves its phase are passed over, so its faces needn't be those that it has at other thicknesses. The bare film that its change counts from is only metastable, 0.11 J/m² over one that has left the phase, in r²SCAN+rVV10.", "r²SCAN+rVV10": 0.41}, {"member": "3 × (HF taken up) on each face", "note": "A film that we count as having left this phase is 0.11 J/m² lower in r²SCAN+rVV10. Any faces with which it leaves its phase are passed over, so its faces needn't be those that it has at other thicknesses. The bare film that its change counts from is only metastable, 0.11 J/m² over one that has left the phase, in r²SCAN+rVV10.", "r²SCAN+rVV10": -0.28}, {"member": "1 × (HCl taken up) on each face", "note": "A film that we count as having left this phase is 0.17 J/m² lower in r²SCAN+rVV10. Any faces with which it leaves its phase are passed over, so its faces needn't be those that it has at other thicknesses. The bare film that its change counts from is only metastable, 0.11 J/m² over one that has left the phase, in r²SCAN+rVV10.", "r²SCAN+rVV10": 0.22}, {"member": "3 × (HCl taken up) on each face", "note": "A film that we count as having left this phase is 0.04 J/m² lower in r²SCAN+rVV10. The bare film that its change counts from is only metastable, 0.11 J/m² over one that has left the phase, in r²SCAN+rVV10.", "r²SCAN+rVV10": -1.26}, {"member": "1 × (NH3 taken up) on each face", "note": "A film that we count as having left this phase is 0.06 J/m² lower in r²SCAN+rVV10. The bare film that its change counts from is only metastable, 0.11 J/m² over one that has left the phase, in r²SCAN+rVV10.", "r²SCAN+rVV10": 0.48}, {"member": "3 × (NH3 taken up) on each face", "note": "A film that we count as having left this phase is 0.19 J/m² lower in r²SCAN+rVV10. Any faces with which it leaves its phase are passed over, so its faces needn't be those that it has at other thicknesses. The bare film that its change counts from is only metastable, 0.11 J/m² over one that has left the phase, in r²SCAN+rVV10. Some of its molecules are on no cation, and its levels depend on how those are turned, so they aren't compared.", "r²SCAN+rVV10": 0.6}, {"member": "1 × (O replaced by 2 F) on each face", "note": "A film that we count as having left this phase is 0.12 J/m² lower in r²SCAN+rVV10. Any faces with which it leaves its phase are passed over, so its faces needn't be those that it has at other thicknesses. The bare film that its change counts from is only metastable, 0.11 J/m² over one that has left the phase, in r²SCAN+rVV10.", "r²SCAN+rVV10": 0.93}, {"member": "2 × (O replaced by 2 F) on each face", "note": "A film that we count as having left this phase is 0.02 J/m² lower in r²SCAN+rVV10. The bare film that its change counts from is only metastable, 0.11 J/m² over one that has left the phase, in r²SCAN+rVV10.", "r²SCAN+rVV10": -0.76}, {"member": "3 × (O replaced by 2 F) on each face", "note": "It was cut through a plane of cations, which left at least one face grooved or stepped, with its outer plane only partly filled. Its layers here are equal groups of cations in order of their heights as cut, and one may span two planes. It lies on another cut of the crystal than the one that breaks the fewest bonds, on which it ended higher or left its phase. Like films may lie on either cut, and a difference between them can be mainly due to that. The bare film that its change counts from lies on another cut of the crystal, so that change includes rearranging the film from one cut to the other. The bare film that its change counts from is only metastable, 0.11 J/m² over one that has left the phase, in r²SCAN+rVV10.", "r²SCAN+rVV10": 0.13}, {"member": "1 × (O replaced by 2 Cl) on each face", "note": "A film that we count as having left this phase is 0.10 J/m² lower in r²SCAN+rVV10. The bare film that its change counts from is only metastable, 0.11 J/m² over one that has left the phase, in r²SCAN+rVV10.", "r²SCAN+rVV10": 0.19}, {"member": "1 × (O replaced by NH) on each face", "note": "The bare film that its change counts from is only metastable, 0.11 J/m² over one that has left the phase, in r²SCAN+rVV10.", "r²SCAN+rVV10": 2.54}, {"member": "3 × (O replaced by NH) on each face", "note": "The bare film that its change counts from is only metastable, 0.11 J/m² over one that has left the phase, in r²SCAN+rVV10.", "r²SCAN+rVV10": 2.0}, {"member": "1 × (3 O replaced by 2 N) on each face", "note": "A film that we count as having left this phase is 0.08 J/m² lower in r²SCAN+rVV10. The bare film that its change counts from is only metastable, 0.11 J/m² over one that has left the phase, in r²SCAN+rVV10.", "r²SCAN+rVV10": 0.26}, {"member": "1 × (O added as a peroxide) on each face", "note": "The bare film that its change counts from is only metastable, 0.11 J/m² over one that has left the phase, in r²SCAN+rVV10.", "r²SCAN+rVV10": 2.42}, {"member": "3 × (O added as a peroxide) on each face", "note": "The bare film that its change counts from is only metastable, 0.11 J/m² over one that has left the phase, in r²SCAN+rVV10.", "r²SCAN+rVV10": 0.5}]}, {"quantity": "the mean surface energy of its two faces, against free H2O at 0 K, in J/m²", "methods_and_checks": ["Single points, in VASP unless another code is named, on r²SCAN+rVV10 structures that the learned potential PET-MAD searched, at 0 K with static nuclei. One-shot HSE06 is HSE06's energy and levels on r²SCAN+rVV10's orbitals, without self-consistency. r²SCAN+rVV10's adsorption energies of water, with no vibrations, against 10 heats measured on oxides' powders: 39% off on average (our mark is 25%), and 10 are too large in size; the changes between them are 59% off (mark 50%), and 26 of 33 go the right way. This missed our marks. r²SCAN+rVV10's adsorption energies of water and ammonia, with no vibrations, against 6 from thermal desorption off single faces of TiO2 and MgO: 24% off on average (our mark is 25%), and 5 are too large in size; the changes between them are 40% off (mark 50%), and 6 of 6 go the right way. This met our marks. r²SCAN+rVV10's surface energies with water, against 7 measured on powders: 62% off on average (our mark is 25%), and 0 are too large in size; the changes between them are 92% off (mark 50%), and 13 of 17 go the right way. This missed our marks. A search with twice the effort, from another seed, found a lower form, by over 0.02 J/m², in 3 of 34 films with an ending or moved ions that keep their phase. The largest gain was 0.09 J/m², or 8% of their mean surface energy. The records give the forms so found, but a film with no such start may have missed as much."], "members": [{"member": "1 × (H2O taken up) on each face", "note": "A film that we count as having left this phase is 0.03 J/m² lower in r²SCAN+rVV10. The bare film that its change counts from is only metastable, 0.11 J/m² over one that has left the phase, in r²SCAN+rVV10.", "r²SCAN+rVV10": 0.908, "r²SCAN": 0.698, "PBEsol": 0.635, "LDA": 0.767, "one-shot HSE06": 0.59}, {"member": "2 × (H2O taken up) on each face", "note": "A film that we count as having left this phase is 0.10 J/m² lower in r²SCAN+rVV10. Any faces with which it leaves its phase are passed over, so its faces needn't be those that it has at other thicknesses. The bare film that its change counts from is only metastable, 0.11 J/m² over one that has left the phase, in r²SCAN+rVV10.", "r²SCAN+rVV10": 0.227, "r²SCAN": 0.094, "PBEsol": 0.12, "LDA": 0.082, "one-shot HSE06": 0.094}, {"member": "3 × (H2O taken up) on each face", "note": "A film that we count as having left this phase is 0.22 J/m² lower in r²SCAN+rVV10. Any faces with which it leaves its phase are passed over, so its faces needn't be those that it has at other thicknesses. The bare film that its change counts from is only metastable, 0.11 J/m² over one that has left the phase, in r²SCAN+rVV10. Some of its molecules are on no cation, and its levels depend on how those are turned, so they aren't compared.", "r²SCAN+rVV10": -0.182, "r²SCAN": -0.262, "PBEsol": -0.276, "LDA": -0.47, "one-shot HSE06": -0.211}, {"member": "4 × (H2O taken up) on each face", "note": "A film that we count as having left this phase is 0.14 J/m² lower in r²SCAN+rVV10. Any faces with which it leaves its phase are passed over, so its faces needn't be those that it has at other thicknesses. The bare film that its change counts from is only metastable, 0.11 J/m² over one that has left the phase, in r²SCAN+rVV10.", "r²SCAN+rVV10": -0.623, "r²SCAN": -0.609, "PBEsol": -0.645, "LDA": -1.086, "one-shot HSE06": -0.393}, {"member": "5 × (H2O taken up) on each face", "note": "A film that we count as having left this phase is 0.19 J/m² lower in r²SCAN+rVV10. Any faces with which it leaves its phase are passed over, so its faces needn't be those that it has at other thicknesses. The bare film that its change counts from is only metastable, 0.11 J/m² over one that has left the phase, in r²SCAN+rVV10. Some of its molecules are on no cation, and its levels depend on how those are turned, so they aren't compared.", "r²SCAN+rVV10": -0.84, "r²SCAN": -0.782, "PBEsol": -0.827, "LDA": -1.39, "one-shot HSE06": -0.518}], "agreement": {"margin": 0.02, "all methods": {"on_each_member's_sign": {"agree": 5, "disagree": 0}, "on_each_pair's_order": {"agree": 10, "disagree": 0}}, "r²SCAN against r²SCAN+rVV10": {"on_each_member's_sign": {"agree": 5, "disagree": 0}, "on_each_pair's_order": {"agree": 10, "disagree": 0}, "mean_difference": -0.0702, "mean_absolute_difference_as_percent_of_the_mean_size": 17.8, "mean_absolute_difference_in_changes_between_members_as_percent_of_their_mean_size": 15.7}, "PBEsol against r²SCAN+rVV10": {"on_each_member's_sign": {"agree": 5, "disagree": 0}, "on_each_pair's_order": {"agree": 10, "disagree": 0}, "mean_difference": -0.0966, "mean_absolute_difference_as_percent_of_the_mean_size": 18.3, "mean_absolute_difference_in_changes_between_members_as_percent_of_their_mean_size": 15.1}, "LDA against r²SCAN+rVV10": {"on_each_member's_sign": {"agree": 5, "disagree": 0}, "on_each_pair's_order": {"agree": 10, "disagree": 0}, "mean_difference": -0.317, "mean_absolute_difference_as_percent_of_the_mean_size": 57.1, "mean_absolute_difference_in_changes_between_members_as_percent_of_their_mean_size": 26.1}, "one-shot HSE06 against r²SCAN+rVV10": {"on_each_member's_sign": {"agree": 5, "disagree": 0}, "on_each_pair's_order": {"agree": 10, "disagree": 0}, "mean_difference": 0.0144, "mean_absolute_difference_as_percent_of_the_mean_size": 37.1, "mean_absolute_difference_in_changes_between_members_as_percent_of_their_mean_size": 37.8}}}, {"quantity": "the film's energy over the compound's usual crystal, against free H2O at 0 K, in meV per cation", "methods_and_checks": ["Single points, in VASP unless another code is named, on r²SCAN+rVV10 structures that the learned potential PET-MAD searched, at 0 K with static nuclei. One-shot HSE06 is HSE06's energy and levels on r²SCAN+rVV10's orbitals, without self-consistency. r²SCAN+rVV10's adsorption energies of water, with no vibrations, against 10 heats measured on oxides' powders: 39% off on average (our mark is 25%), and 10 are too large in size; the changes between them are 59% off (mark 50%), and 26 of 33 go the right way. This missed our marks. r²SCAN+rVV10's adsorption energies of water and ammonia, with no vibrations, against 6 from thermal desorption off single faces of TiO2 and MgO: 24% off on average (our mark is 25%), and 5 are too large in size; the changes between them are 40% off (mark 50%), and 6 of 6 go the right way. This met our marks. r²SCAN+rVV10's surface energies with water, against 7 measured on powders: 62% off on average (our mark is 25%), and 0 are too large in size; the changes between them are 92% off (mark 50%), and 13 of 17 go the right way. This missed our marks. A search with twice the effort, from another seed, found a lower form, by over 0.02 J/m², in 3 of 34 films with an ending or moved ions that keep their phase. The largest gain was 0.09 J/m², or 8% of their mean surface energy. The records give the forms so found, but a film with no such start may have missed as much."], "members": [{"member": "1 × (H2O taken up) on each face", "note": "A film that we count as having left this phase is 0.03 J/m² lower in r²SCAN+rVV10. The bare film that its change counts from is only metastable, 0.11 J/m² over one that has left the phase, in r²SCAN+rVV10.", "r²SCAN+rVV10": 322.9, "r²SCAN": 281.1, "PBEsol": 261.8, "LDA": 276.2, "one-shot HSE06": 266.8}, {"member": "2 × (H2O taken up) on each face", "note": "A film that we count as having left this phase is 0.10 J/m² lower in r²SCAN+rVV10. Any faces with which it leaves its phase are passed over, so its faces needn't be those that it has at other thicknesses. The bare film that its change counts from is only metastable, 0.11 J/m² over one that has left the phase, in r²SCAN+rVV10.", "r²SCAN+rVV10": 126.3, "r²SCAN": 106.8, "PBEsol": 113.2, "LDA": 78.3, "one-shot HSE06": 123.9}, {"member": "3 × (H2O taken up) on each face", "note": "A film that we count as having left this phase is 0.22 J/m² lower in r²SCAN+rVV10. Any faces with which it leaves its phase are passed over, so its faces needn't be those that it has at other thicknesses. The bare film that its change counts from is only metastable, 0.11 J/m² over one that has left the phase, in r²SCAN+rVV10. Some of its molecules are on no cation, and its levels depend on how those are turned, so they aren't compared.", "r²SCAN+rVV10": 8.2, "r²SCAN": 4.1, "PBEsol": -1.1, "LDA": -80.7, "one-shot HSE06": 35.7}, {"member": "4 × (H2O taken up) on each face", "note": "A film that we count as having left this phase is 0.14 J/m² lower in r²SCAN+rVV10. Any faces with which it leaves its phase are passed over, so its faces needn't be those that it has at other thicknesses. The bare film that its change counts from is only metastable, 0.11 J/m² over one that has left the phase, in r²SCAN+rVV10.", "r²SCAN+rVV10": -118.9, "r²SCAN": -96.0, "PBEsol": -107.6, "LDA": -258.7, "one-shot HSE06": -16.8}, {"member": "5 × (H2O taken up) on each face", "note": "A film that we count as having left this phase is 0.19 J/m² lower in r²SCAN+rVV10. Any faces with which it leaves its phase are passed over, so its faces needn't be those that it has at other thicknesses. The bare film that its change counts from is only metastable, 0.11 J/m² over one that has left the phase, in r²SCAN+rVV10. Some of its molecules are on no cation, and its levels depend on how those are turned, so they aren't compared.", "r²SCAN+rVV10": -181.4, "r²SCAN": -145.7, "PBEsol": -159.9, "LDA": -346.3, "one-shot HSE06": -52.9}], "agreement": {"margin": 3.0, "all methods": {"on_each_member's_sign": {"agree": 4, "disagree": 1}, "on_each_pair's_order": {"agree": 10, "disagree": 0}}, "r²SCAN against r²SCAN+rVV10": {"on_each_member's_sign": {"agree": 5, "disagree": 0}, "on_each_pair's_order": {"agree": 10, "disagree": 0}, "mean_difference": -1.36, "mean_absolute_difference_as_percent_of_the_mean_size": 16.4, "mean_absolute_difference_in_changes_between_members_as_percent_of_their_mean_size": 15.7}, "PBEsol against r²SCAN+rVV10": {"on_each_member's_sign": {"agree": 4, "disagree": 0, "too_close_to_tell": 1}, "on_each_pair's_order": {"agree": 10, "disagree": 0}, "mean_difference": -10.1, "mean_absolute_difference_as_percent_of_the_mean_size": 15.3, "mean_absolute_difference_in_changes_between_members_as_percent_of_their_mean_size": 15.1}, "LDA against r²SCAN+rVV10": {"on_each_member's_sign": {"agree": 4, "disagree": 1}, "on_each_pair's_order": {"agree": 10, "disagree": 0}, "mean_difference": -97.7, "mean_absolute_difference_as_percent_of_the_mean_size": 64.4, "mean_absolute_difference_in_changes_between_members_as_percent_of_their_mean_size": 26.2}, "one-shot HSE06 against r²SCAN+rVV10": {"on_each_member's_sign": {"agree": 5, "disagree": 0}, "on_each_pair's_order": {"agree": 10, "disagree": 0}, "mean_difference": 39.9, "mean_absolute_difference_as_percent_of_the_mean_size": 41.8, "mean_absolute_difference_in_changes_between_members_as_percent_of_their_mean_size": 37.8}}}, {"quantity": "the energy of the change from the bare film, against free H2O at 0 K, in eV for each (H2O taken up)", "methods_and_checks": ["Single points, in VASP unless another code is named, on r²SCAN+rVV10 structures that the learned potential PET-MAD searched, at 0 K with static nuclei. One-shot HSE06 is HSE06's energy and levels on r²SCAN+rVV10's orbitals, without self-consistency. r²SCAN+rVV10's adsorption energies of water, with no vibrations, against 10 heats measured on oxides' powders: 39% off on average (our mark is 25%), and 10 are too large in size; the changes between them are 59% off (mark 50%), and 26 of 33 go the right way. This missed our marks. r²SCAN+rVV10's adsorption energies of water and ammonia, with no vibrations, against 6 from thermal desorption off single faces of TiO2 and MgO: 24% off on average (our mark is 25%), and 5 are too large in size; the changes between them are 40% off (mark 50%), and 6 of 6 go the right way. This met our marks. r²SCAN+rVV10's surface energies with water, against 7 measured on powders: 62% off on average (our mark is 25%), and 0 are too large in size; the changes between them are 92% off (mark 50%), and 13 of 17 go the right way. This missed our marks. A search with twice the effort, from another seed, found a lower form, by over 0.02 J/m², in 3 of 34 films with an ending or moved ions that keep their phase. The largest gain was 0.09 J/m², or 8% of their mean surface energy. The records give the forms so found, but a film with no such start may have missed as much."], "members": [{"member": "1 × (H2O taken up) on each face", "note": "A film that we count as having left this phase is 0.03 J/m² lower in r²SCAN+rVV10. The bare film that its change counts from is only metastable, 0.11 J/m² over one that has left the phase, in r²SCAN+rVV10.", "r²SCAN+rVV10": -2.31, "r²SCAN": -2.212, "PBEsol": -2.147, "LDA": -2.468, "one-shot HSE06": -2.177}, {"member": "2 × (H2O taken up) on each face", "note": "A film that we count as having left this phase is 0.10 J/m² lower in r²SCAN+rVV10. Any faces with which it leaves its phase are passed over, so its faces needn't be those that it has at other thicknesses. The bare film that its change counts from is only metastable, 0.11 J/m² over one that has left the phase, in r²SCAN+rVV10.", "r²SCAN+rVV10": -1.942, "r²SCAN": -1.803, "PBEsol": -1.668, "LDA": -2.026, "one-shot HSE06": -1.66}, {"member": "3 × (H2O taken up) on each face", "note": "A film that we count as having left this phase is 0.22 J/m² lower in r²SCAN+rVV10. Any faces with which it leaves its phase are passed over, so its faces needn't be those that it has at other thicknesses. The bare film that its change counts from is only metastable, 0.11 J/m² over one that has left the phase, in r²SCAN+rVV10. Some of its molecules are on no cation, and its levels depend on how those are turned, so they aren't compared.", "r²SCAN+rVV10": -1.609, "r²SCAN": -1.476, "PBEsol": -1.417, "LDA": -1.774, "one-shot HSE06": -1.342}, {"member": "4 × (H2O taken up) on each face", "note": "A film that we count as having left this phase is 0.14 J/m² lower in r²SCAN+rVV10. Any faces with which it leaves its phase are passed over, so its faces needn't be those that it has at other thicknesses. The bare film that its change counts from is only metastable, 0.11 J/m² over one that has left the phase, in r²SCAN+rVV10.", "r²SCAN+rVV10": -1.461, "r²SCAN": -1.307, "PBEsol": -1.275, "LDA": -1.687, "one-shot HSE06": -1.111}, {"member": "5 × (H2O taken up) on each face", "note": "A film that we count as having left this phase is 0.19 J/m² lower in r²SCAN+rVV10. Any faces with which it leaves its phase are passed over, so its faces needn't be those that it has at other thicknesses. The bare film that its change counts from is only metastable, 0.11 J/m² over one that has left the phase, in r²SCAN+rVV10. Some of its molecules are on no cation, and its levels depend on how those are turned, so they aren't compared.", "r²SCAN+rVV10": -1.269, "r²SCAN": -1.125, "PBEsol": -1.104, "LDA": -1.49, "one-shot HSE06": -0.947}], "agreement": {"margin": 0.03, "all methods": {"on_each_member's_sign": {"agree": 5, "disagree": 0}, "on_each_pair's_order": {"agree": 10, "disagree": 0}}, "r²SCAN against r²SCAN+rVV10": {"on_each_member's_sign": {"agree": 5, "disagree": 0}, "on_each_pair's_order": {"agree": 10, "disagree": 0}, "mean_difference": 0.134, "mean_absolute_difference_as_percent_of_the_mean_size": 7.8, "mean_absolute_difference_in_changes_between_members_as_percent_of_their_mean_size": 4.8}, "PBEsol against r²SCAN+rVV10": {"on_each_member's_sign": {"agree": 5, "disagree": 0}, "on_each_pair's_order": {"agree": 10, "disagree": 0}, "mean_difference": 0.196, "mean_absolute_difference_as_percent_of_the_mean_size": 11.4, "mean_absolute_difference_in_changes_between_members_as_percent_of_their_mean_size": 9.7}, "LDA against r²SCAN+rVV10": {"on_each_member's_sign": {"agree": 5, "disagree": 0}, "on_each_pair's_order": {"agree": 10, "disagree": 0}, "mean_difference": -0.171, "mean_absolute_difference_as_percent_of_the_mean_size": 9.9, "mean_absolute_difference_in_changes_between_members_as_percent_of_their_mean_size": 13.5}, "one-shot HSE06 against r²SCAN+rVV10": {"on_each_member's_sign": {"agree": 5, "disagree": 0}, "on_each_pair's_order": {"agree": 10, "disagree": 0}, "mean_difference": 0.271, "mean_absolute_difference_as_percent_of_the_mean_size": 15.8, "mean_absolute_difference_in_changes_between_members_as_percent_of_their_mean_size": 19.1}}}, {"quantity": "the mean surface energy of its two faces, against free HF at 0 K, in J/m²", "methods_and_checks": ["Single points, in VASP unless another code is named, on r²SCAN+rVV10 structures that the learned potential PET-MAD searched, at 0 K with static nuclei. One-shot HSE06 is HSE06's energy and levels on r²SCAN+rVV10's orbitals, without self-consistency. It hasn't been checked against measurements. A search with twice the effort, from another seed, found a lower form, by over 0.02 J/m², in 3 of 34 films with an ending or moved ions that keep their phase. The largest gain was 0.09 J/m², or 8% of their mean surface energy. The records give the forms so found, but a film with no such start may have missed as much."], "members": [{"member": "1 × (HF taken up) on each face", "note": "A film that we count as having left this phase is 0.10 J/m² lower in r²SCAN+rVV10. Any faces with which it leaves its phase are passed over, so its faces needn't be those that it has at other thicknesses. The bare film that its change counts from is only metastable, 0.11 J/m² over one that has left the phase, in r²SCAN+rVV10.", "r²SCAN+rVV10": 0.685, "r²SCAN": 0.463, "PBEsol": 0.423, "LDA": 0.572, "one-shot HSE06": 0.361}, {"member": "3 × (HF taken up) on each face", "note": "A film that we count as having left this phase is 0.11 J/m² lower in r²SCAN+rVV10. Any faces with which it leaves its phase are passed over, so its faces needn't be those that it has at other thicknesses. The bare film that its change counts from is only metastable, 0.11 J/m² over one that has left the phase, in r²SCAN+rVV10.", "r²SCAN+rVV10": -0.952, "r²SCAN": -1.065, "PBEsol": -0.962, "LDA": -1.132, "one-shot HSE06": -0.973}], "agreement": {"margin": 0.02, "all methods": {"on_each_member's_sign": {"agree": 2, "disagree": 0}, "on_each_pair's_order": {"agree": 1, "disagree": 0}}, "r²SCAN against r²SCAN+rVV10": {"on_each_member's_sign": {"agree": 2, "disagree": 0}, "on_each_pair's_order": {"agree": 1, "disagree": 0}, "mean_difference": -0.168, "mean_absolute_difference_as_percent_of_the_mean_size": 20.5, "mean_absolute_difference_in_changes_between_members_as_percent_of_their_mean_size": 6.7}, "PBEsol against r²SCAN+rVV10": {"on_each_member's_sign": {"agree": 2, "disagree": 0}, "on_each_pair's_order": {"agree": 1, "disagree": 0}, "mean_difference": -0.136, "mean_absolute_difference_as_percent_of_the_mean_size": 16.6, "mean_absolute_difference_in_changes_between_members_as_percent_of_their_mean_size": 15.4}, "LDA against r²SCAN+rVV10": {"on_each_member's_sign": {"agree": 2, "disagree": 0}, "on_each_pair's_order": {"agree": 1, "disagree": 0}, "mean_difference": -0.147, "mean_absolute_difference_as_percent_of_the_mean_size": 17.9, "mean_absolute_difference_in_changes_between_members_as_percent_of_their_mean_size": 4.1}, "one-shot HSE06 against r²SCAN+rVV10": {"on_each_member's_sign": {"agree": 2, "disagree": 0}, "on_each_pair's_order": {"agree": 1, "disagree": 0}, "mean_difference": -0.173, "mean_absolute_difference_as_percent_of_the_mean_size": 21.1, "mean_absolute_difference_in_changes_between_members_as_percent_of_their_mean_size": 18.5}}}, {"quantity": "the film's energy over the compound's usual crystal, against free HF at 0 K, in meV per cation", "methods_and_checks": ["Single points, in VASP unless another code is named, on r²SCAN+rVV10 structures that the learned potential PET-MAD searched, at 0 K with static nuclei. One-shot HSE06 is HSE06's energy and levels on r²SCAN+rVV10's orbitals, without self-consistency. It hasn't been checked against measurements. A search with twice the effort, from another seed, found a lower form, by over 0.02 J/m², in 3 of 34 films with an ending or moved ions that keep their phase. The largest gain was 0.09 J/m², or 8% of their mean surface energy. The records give the forms so found, but a film with no such start may have missed as much."], "members": [{"member": "1 × (HF taken up) on each face", "note": "A film that we count as having left this phase is 0.10 J/m² lower in r²SCAN+rVV10. Any faces with which it leaves its phase are passed over, so its faces needn't be those that it has at other thicknesses. The bare film that its change counts from is only metastable, 0.11 J/m² over one that has left the phase, in r²SCAN+rVV10.", "r²SCAN+rVV10": 258.4, "r²SCAN": 213.4, "PBEsol": 200.7, "LDA": 219.9, "one-shot HSE06": 200.9}, {"member": "3 × (HF taken up) on each face", "note": "A film that we count as having left this phase is 0.11 J/m² lower in r²SCAN+rVV10. Any faces with which it leaves its phase are passed over, so its faces needn't be those that it has at other thicknesses. The bare film that its change counts from is only metastable, 0.11 J/m² over one that has left the phase, in r²SCAN+rVV10.", "r²SCAN+rVV10": -213.8, "r²SCAN": -227.5, "PBEsol": -199.0, "LDA": -271.8, "one-shot HSE06": -184.2}], "agreement": {"margin": 3.0, "all methods": {"on_each_member's_sign": {"agree": 2, "disagree": 0}, "on_each_pair's_order": {"agree": 1, "disagree": 0}}, "r²SCAN against r²SCAN+rVV10": {"on_each_member's_sign": {"agree": 2, "disagree": 0}, "on_each_pair's_order": {"agree": 1, "disagree": 0}, "mean_difference": -29.3, "mean_absolute_difference_as_percent_of_the_mean_size": 12.4, "mean_absolute_difference_in_changes_between_members_as_percent_of_their_mean_size": 6.6}, "PBEsol against r²SCAN+rVV10": {"on_each_member's_sign": {"agree": 2, "disagree": 0}, "on_each_pair's_order": {"agree": 1, "disagree": 0}, "mean_difference": -21.4, "mean_absolute_difference_as_percent_of_the_mean_size": 15.4, "mean_absolute_difference_in_changes_between_members_as_percent_of_their_mean_size": 15.4}, "LDA against r²SCAN+rVV10": {"on_each_member's_sign": {"agree": 2, "disagree": 0}, "on_each_pair's_order": {"agree": 1, "disagree": 0}, "mean_difference": -48.2, "mean_absolute_difference_as_percent_of_the_mean_size": 20.4, "mean_absolute_difference_in_changes_between_members_as_percent_of_their_mean_size": 4.1}, "one-shot HSE06 against r²SCAN+rVV10": {"on_each_member's_sign": {"agree": 2, "disagree": 0}, "on_each_pair's_order": {"agree": 1, "disagree": 0}, "mean_difference": -13.9, "mean_absolute_difference_as_percent_of_the_mean_size": 18.4, "mean_absolute_difference_in_changes_between_members_as_percent_of_their_mean_size": 18.4}}}, {"quantity": "the energy of the change from the bare film, against free HF at 0 K, in eV for each (HF taken up)", "methods_and_checks": ["Single points, in VASP unless another code is named, on r²SCAN+rVV10 structures that the learned potential PET-MAD searched, at 0 K with static nuclei. One-shot HSE06 is HSE06's energy and levels on r²SCAN+rVV10's orbitals, without self-consistency. It hasn't been checked against measurements. A search with twice the effort, from another seed, found a lower form, by over 0.02 J/m², in 3 of 34 films with an ending or moved ions that keep their phase. The largest gain was 0.09 J/m², or 8% of their mean surface energy. The records give the forms so found, but a film with no such start may have missed as much."], "members": [{"member": "1 × (HF taken up) on each face", "note": "A film that we count as having left this phase is 0.10 J/m² lower in r²SCAN+rVV10. Any faces with which it leaves its phase are passed over, so its faces needn't be those that it has at other thicknesses. The bare film that its change counts from is only metastable, 0.11 J/m² over one that has left the phase, in r²SCAN+rVV10.", "r²SCAN+rVV10": -2.826, "r²SCAN": -2.754, "PBEsol": -2.636, "LDA": -2.919, "one-shot HSE06": -2.705}, {"member": "3 × (HF taken up) on each face", "note": "A film that we count as having left this phase is 0.11 J/m² lower in r²SCAN+rVV10. Any faces with which it leaves its phase are passed over, so its faces needn't be those that it has at other thicknesses. The bare film that its change counts from is only metastable, 0.11 J/m² over one that has left the phase, in r²SCAN+rVV10.", "r²SCAN+rVV10": -2.201, "r²SCAN": -2.094, "PBEsol": -1.945, "LDA": -2.284, "one-shot HSE06": -1.928}], "agreement": {"margin": 0.03, "all methods": {"on_each_member's_sign": {"agree": 2, "disagree": 0}, "on_each_pair's_order": {"agree": 1, "disagree": 0}}, "r²SCAN against r²SCAN+rVV10": {"on_each_member's_sign": {"agree": 2, "disagree": 0}, "on_each_pair's_order": {"agree": 1, "disagree": 0}, "mean_difference": 0.0895, "mean_absolute_difference_as_percent_of_the_mean_size": 3.6, "mean_absolute_difference_in_changes_between_members_as_percent_of_their_mean_size": 5.6}, "PBEsol against r²SCAN+rVV10": {"on_each_member's_sign": {"agree": 2, "disagree": 0}, "on_each_pair's_order": {"agree": 1, "disagree": 0}, "mean_difference": 0.223, "mean_absolute_difference_as_percent_of_the_mean_size": 8.9, "mean_absolute_difference_in_changes_between_members_as_percent_of_their_mean_size": 10.6}, "LDA against r²SCAN+rVV10": {"on_each_member's_sign": {"agree": 2, "disagree": 0}, "on_each_pair's_order": {"agree": 1, "disagree": 0}, "mean_difference": -0.088, "mean_absolute_difference_as_percent_of_the_mean_size": 3.5, "mean_absolute_difference_in_changes_between_members_as_percent_of_their_mean_size": 1.6}, "one-shot HSE06 against r²SCAN+rVV10": {"on_each_member's_sign": {"agree": 2, "disagree": 0}, "on_each_pair's_order": {"agree": 1, "disagree": 0}, "mean_difference": 0.197, "mean_absolute_difference_as_percent_of_the_mean_size": 7.8, "mean_absolute_difference_in_changes_between_members_as_percent_of_their_mean_size": 24.3}}}, {"quantity": "the mean surface energy of its two faces, against free HCl at 0 K, in J/m²", "methods_and_checks": ["Single points, in VASP unless another code is named, on r²SCAN+rVV10 structures that the learned potential PET-MAD searched, at 0 K with static nuclei. One-shot HSE06 is HSE06's energy and levels on r²SCAN+rVV10's orbitals, without self-consistency. It hasn't been checked against measurements. A search with twice the effort, from another seed, found a lower form, by over 0.02 J/m², in 3 of 34 films with an ending or moved ions that keep their phase. The largest gain was 0.09 J/m², or 8% of their mean surface energy. The records give the forms so found, but a film with no such start may have missed as much."], "members": [{"member": "1 × (HCl taken up) on each face", "note": "A film that we count as having left this phase is 0.17 J/m² lower in r²SCAN+rVV10. Any faces with which it leaves its phase are passed over, so its faces needn't be those that it has at other thicknesses. The bare film that its change counts from is only metastable, 0.11 J/m² over one that has left the phase, in r²SCAN+rVV10.", "r²SCAN+rVV10": 0.787, "r²SCAN": 0.595, "PBEsol": 0.552, "LDA": 0.699, "one-shot HSE06": 0.481}, {"member": "3 × (HCl taken up) on each face", "note": "A film that we count as having left this phase is 0.04 J/m² lower in r²SCAN+rVV10. The bare film that its change counts from is only metastable, 0.11 J/m² over one that has left the phase, in r²SCAN+rVV10.", "r²SCAN+rVV10": -0.406, "r²SCAN": -0.393, "PBEsol": -0.434, "LDA": -0.669, "one-shot HSE06": -0.315}], "agreement": {"margin": 0.02, "all methods": {"on_each_member's_sign": {"agree": 2, "disagree": 0}, "on_each_pair's_order": {"agree": 1, "disagree": 0}}, "r²SCAN against r²SCAN+rVV10": {"on_each_member's_sign": {"agree": 2, "disagree": 0}, "on_each_pair's_order": {"agree": 1, "disagree": 0}, "mean_difference": -0.0895, "mean_absolute_difference_as_percent_of_the_mean_size": 17.2, "mean_absolute_difference_in_changes_between_members_as_percent_of_their_mean_size": 17.2}, "PBEsol against r²SCAN+rVV10": {"on_each_member's_sign": {"agree": 2, "disagree": 0}, "on_each_pair's_order": {"agree": 1, "disagree": 0}, "mean_difference": -0.131, "mean_absolute_difference_as_percent_of_the_mean_size": 22.0, "mean_absolute_difference_in_changes_between_members_as_percent_of_their_mean_size": 17.4}, "LDA against r²SCAN+rVV10": {"on_each_member's_sign": {"agree": 2, "disagree": 0}, "on_each_pair's_order": {"agree": 1, "disagree": 0}, "mean_difference": -0.176, "mean_absolute_difference_as_percent_of_the_mean_size": 29.4, "mean_absolute_difference_in_changes_between_members_as_percent_of_their_mean_size": 14.7}, "one-shot HSE06 against r²SCAN+rVV10": {"on_each_member's_sign": {"agree": 2, "disagree": 0}, "on_each_pair's_order": {"agree": 1, "disagree": 0}, "mean_difference": -0.108, "mean_absolute_difference_as_percent_of_the_mean_size": 33.3, "mean_absolute_difference_in_changes_between_members_as_percent_of_their_mean_size": 33.3}}}, {"quantity": "the film's energy over the compound's usual crystal, against free HCl at 0 K, in meV per cation", "methods_and_checks": ["Single points, in VASP unless another code is named, on r²SCAN+rVV10 structures that the learned potential PET-MAD searched, at 0 K with static nuclei. One-shot HSE06 is HSE06's energy and levels on r²SCAN+rVV10's orbitals, without self-consistency. It hasn't been checked against measurements. A search with twice the effort, from another seed, found a lower form, by over 0.02 J/m², in 3 of 34 films with an ending or moved ions that keep their phase. The largest gain was 0.09 J/m², or 8% of their mean surface energy. The records give the forms so found, but a film with no such start may have missed as much."], "members": [{"member": "1 × (HCl taken up) on each face", "note": "A film that we count as having left this phase is 0.17 J/m² lower in r²SCAN+rVV10. Any faces with which it leaves its phase are passed over, so its faces needn't be those that it has at other thicknesses. The bare film that its change counts from is only metastable, 0.11 J/m² over one that has left the phase, in r²SCAN+rVV10.", "r²SCAN+rVV10": 288.0, "r²SCAN": 251.5, "PBEsol": 237.9, "LDA": 256.5, "one-shot HSE06": 235.5}, {"member": "3 × (HCl taken up) on each face", "note": "A film that we count as having left this phase is 0.04 J/m² lower in r²SCAN+rVV10. The bare film that its change counts from is only metastable, 0.11 J/m² over one that has left the phase, in r²SCAN+rVV10.", "r²SCAN+rVV10": -56.2, "r²SCAN": -33.5, "PBEsol": -46.6, "LDA": -138.4, "one-shot HSE06": 5.7}], "agreement": {"margin": 3.0, "all methods": {"on_each_member's_sign": {"agree": 1, "disagree": 1}, "on_each_pair's_order": {"agree": 1, "disagree": 0}}, "r²SCAN against r²SCAN+rVV10": {"on_each_member's_sign": {"agree": 2, "disagree": 0}, "on_each_pair's_order": {"agree": 1, "disagree": 0}, "mean_difference": -6.9, "mean_absolute_difference_as_percent_of_the_mean_size": 17.2, "mean_absolute_difference_in_changes_between_members_as_percent_of_their_mean_size": 17.2}, "PBEsol against r²SCAN+rVV10": {"on_each_member's_sign": {"agree": 2, "disagree": 0}, "on_each_pair's_order": {"agree": 1, "disagree": 0}, "mean_difference": -20.2, "mean_absolute_difference_as_percent_of_the_mean_size": 17.3, "mean_absolute_difference_in_changes_between_members_as_percent_of_their_mean_size": 17.3}, "LDA against r²SCAN+rVV10": {"on_each_member's_sign": {"agree": 2, "disagree": 0}, "on_each_pair's_order": {"agree": 1, "disagree": 0}, "mean_difference": -56.9, "mean_absolute_difference_as_percent_of_the_mean_size": 33.0, "mean_absolute_difference_in_changes_between_members_as_percent_of_their_mean_size": 14.7}, "one-shot HSE06 against r²SCAN+rVV10": {"on_each_member's_sign": {"agree": 1, "disagree": 1}, "on_each_pair's_order": {"agree": 1, "disagree": 0}, "mean_difference": 4.7, "mean_absolute_difference_as_percent_of_the_mean_size": 33.2, "mean_absolute_difference_in_changes_between_members_as_percent_of_their_mean_size": 33.2}}}, {"quantity": "the energy of the change from the bare film, against free HCl at 0 K, in eV for each (HCl taken up)", "methods_and_checks": ["Single points, in VASP unless another code is named, on r²SCAN+rVV10 structures that the learned potential PET-MAD searched, at 0 K with static nuclei. One-shot HSE06 is HSE06's energy and levels on r²SCAN+rVV10's orbitals, without self-consistency. It hasn't been checked against measurements. A search with twice the effort, from another seed, found a lower form, by over 0.02 J/m², in 3 of 34 films with an ending or moved ions that keep their phase. The largest gain was 0.09 J/m², or 8% of their mean surface energy. The records give the forms so found, but a film with no such start may have missed as much."], "members": [{"member": "1 × (HCl taken up) on each face", "note": "A film that we count as having left this phase is 0.17 J/m² lower in r²SCAN+rVV10. Any faces with which it leaves its phase are passed over, so its faces needn't be those that it has at other thicknesses. The bare film that its change counts from is only metastable, 0.11 J/m² over one that has left the phase, in r²SCAN+rVV10.", "r²SCAN+rVV10": -2.589, "r²SCAN": -2.449, "PBEsol": -2.338, "LDA": -2.625, "one-shot HSE06": -2.428}, {"member": "3 × (HCl taken up) on each face", "note": "A film that we count as having left this phase is 0.04 J/m² lower in r²SCAN+rVV10. The bare film that its change counts from is only metastable, 0.11 J/m² over one that has left the phase, in r²SCAN+rVV10.", "r²SCAN+rVV10": -1.781, "r²SCAN": -1.576, "PBEsol": -1.538, "LDA": -1.928, "one-shot HSE06": -1.422}], "agreement": {"margin": 0.03, "all methods": {"on_each_member's_sign": {"agree": 2, "disagree": 0}, "on_each_pair's_order": {"agree": 1, "disagree": 0}}, "r²SCAN against r²SCAN+rVV10": {"on_each_member's_sign": {"agree": 2, "disagree": 0}, "on_each_pair's_order": {"agree": 1, "disagree": 0}, "mean_difference": 0.172, "mean_absolute_difference_as_percent_of_the_mean_size": 7.9, "mean_absolute_difference_in_changes_between_members_as_percent_of_their_mean_size": 8.0}, "PBEsol against r²SCAN+rVV10": {"on_each_member's_sign": {"agree": 2, "disagree": 0}, "on_each_pair's_order": {"agree": 1, "disagree": 0}, "mean_difference": 0.247, "mean_absolute_difference_as_percent_of_the_mean_size": 11.3, "mean_absolute_difference_in_changes_between_members_as_percent_of_their_mean_size": 1.0}, "LDA against r²SCAN+rVV10": {"on_each_member's_sign": {"agree": 2, "disagree": 0}, "on_each_pair's_order": {"agree": 1, "disagree": 0}, "mean_difference": -0.0915, "mean_absolute_difference_as_percent_of_the_mean_size": 4.2, "mean_absolute_difference_in_changes_between_members_as_percent_of_their_mean_size": 13.7}, "one-shot HSE06 against r²SCAN+rVV10": {"on_each_member's_sign": {"agree": 2, "disagree": 0}, "on_each_pair's_order": {"agree": 1, "disagree": 0}, "mean_difference": 0.26, "mean_absolute_difference_as_percent_of_the_mean_size": 11.9, "mean_absolute_difference_in_changes_between_members_as_percent_of_their_mean_size": 24.5}}}, {"quantity": "the mean surface energy of its two faces, against free NH3 at 0 K, in J/m²", "methods_and_checks": ["Single points, in VASP unless another code is named, on r²SCAN+rVV10 structures that the learned potential PET-MAD searched, at 0 K with static nuclei. One-shot HSE06 is HSE06's energy and levels on r²SCAN+rVV10's orbitals, without self-consistency. r²SCAN+rVV10's adsorption energies of water, with no vibrations, against 10 heats measured on oxides' powders: 39% off on average (our mark is 25%), and 10 are too large in size; the changes between them are 59% off (mark 50%), and 26 of 33 go the right way. This missed our marks. r²SCAN+rVV10's adsorption energies of water and ammonia, with no vibrations, against 6 from thermal desorption off single faces of TiO2 and MgO: 24% off on average (our mark is 25%), and 5 are too large in size; the changes between them are 40% off (mark 50%), and 6 of 6 go the right way. This met our marks. r²SCAN+rVV10's surface energies with water, against 7 measured on powders: 62% off on average (our mark is 25%), and 0 are too large in size; the changes between them are 92% off (mark 50%), and 13 of 17 go the right way. This missed our marks. A search with twice the effort, from another seed, found a lower form, by over 0.02 J/m², in 3 of 34 films with an ending or moved ions that keep their phase. The largest gain was 0.09 J/m², or 8% of their mean surface energy. The records give the forms so found, but a film with no such start may have missed as much."], "members": [{"member": "1 × (NH3 taken up) on each face", "note": "A film that we count as having left this phase is 0.06 J/m² lower in r²SCAN+rVV10. The bare film that its change counts from is only metastable, 0.11 J/m² over one that has left the phase, in r²SCAN+rVV10.", "r²SCAN+rVV10": 1.238, "r²SCAN": 1.04, "PBEsol": 0.948, "LDA": 1.077, "one-shot HSE06": 0.923}, {"member": "3 × (NH3 taken up) on each face", "note": "A film that we count as having left this phase is 0.19 J/m² lower in r²SCAN+rVV10. Any faces with which it leaves its phase are passed over, so its faces needn't be those that it has at other thicknesses. The bare film that its change counts from is only metastable, 0.11 J/m² over one that has left the phase, in r²SCAN+rVV10. Some of its molecules are on no cation, and its levels depend on how those are turned, so they aren't compared.", "r²SCAN+rVV10": 0.419, "r²SCAN": 0.379, "PBEsol": 0.296, "LDA": 0.097, "one-shot HSE06": 0.425}], "agreement": {"margin": 0.02, "all methods": {"on_each_member's_sign": {"agree": 2, "disagree": 0}, "on_each_pair's_order": {"agree": 1, "disagree": 0}}, "r²SCAN against r²SCAN+rVV10": {"on_each_member's_sign": {"agree": 2, "disagree": 0}, "on_each_pair's_order": {"agree": 1, "disagree": 0}, "mean_difference": -0.119, "mean_absolute_difference_as_percent_of_the_mean_size": 14.4, "mean_absolute_difference_in_changes_between_members_as_percent_of_their_mean_size": 19.3}, "PBEsol against r²SCAN+rVV10": {"on_each_member's_sign": {"agree": 2, "disagree": 0}, "on_each_pair's_order": {"agree": 1, "disagree": 0}, "mean_difference": -0.207, "mean_absolute_difference_as_percent_of_the_mean_size": 24.9, "mean_absolute_difference_in_changes_between_members_as_percent_of_their_mean_size": 20.4}, "LDA against r²SCAN+rVV10": {"on_each_member's_sign": {"agree": 2, "disagree": 0}, "on_each_pair's_order": {"agree": 1, "disagree": 0}, "mean_difference": -0.241, "mean_absolute_difference_as_percent_of_the_mean_size": 29.1, "mean_absolute_difference_in_changes_between_members_as_percent_of_their_mean_size": 19.7}, "one-shot HSE06 against r²SCAN+rVV10": {"on_each_member's_sign": {"agree": 2, "disagree": 0}, "on_each_pair's_order": {"agree": 1, "disagree": 0}, "mean_difference": -0.154, "mean_absolute_difference_as_percent_of_the_mean_size": 19.4, "mean_absolute_difference_in_changes_between_members_as_percent_of_their_mean_size": 39.2}}}, {"quantity": "the film's energy over the compound's usual crystal, against free NH3 at 0 K, in meV per cation", "methods_and_checks": ["Single points, in VASP unless another code is named, on r²SCAN+rVV10 structures that the learned potential PET-MAD searched, at 0 K with static nuclei. One-shot HSE06 is HSE06's energy and levels on r²SCAN+rVV10's orbitals, without self-consistency. r²SCAN+rVV10's adsorption energies of water, with no vibrations, against 10 heats measured on oxides' powders: 39% off on average (our mark is 25%), and 10 are too large in size; the changes between them are 59% off (mark 50%), and 26 of 33 go the right way. This missed our marks. r²SCAN+rVV10's adsorption energies of water and ammonia, with no vibrations, against 6 from thermal desorption off single faces of TiO2 and MgO: 24% off on average (our mark is 25%), and 5 are too large in size; the changes between them are 40% off (mark 50%), and 6 of 6 go the right way. This met our marks. r²SCAN+rVV10's surface energies with water, against 7 measured on powders: 62% off on average (our mark is 25%), and 0 are too large in size; the changes between them are 92% off (mark 50%), and 13 of 17 go the right way. This missed our marks. A search with twice the effort, from another seed, found a lower form, by over 0.02 J/m², in 3 of 34 films with an ending or moved ions that keep their phase. The largest gain was 0.09 J/m², or 8% of their mean surface energy. The records give the forms so found, but a film with no such start may have missed as much."], "members": [{"member": "1 × (NH3 taken up) on each face", "note": "A film that we count as having left this phase is 0.06 J/m² lower in r²SCAN+rVV10. The bare film that its change counts from is only metastable, 0.11 J/m² over one that has left the phase, in r²SCAN+rVV10.", "r²SCAN+rVV10": 418.0, "r²SCAN": 380.0, "PBEsol": 352.1, "LDA": 365.4, "one-shot HSE06": 363.0}, {"member": "3 × (NH3 taken up) on each face", "note": "A film that we count as having left this phase is 0.19 J/m² lower in r²SCAN+rVV10. Any faces with which it leaves its phase are passed over, so its faces needn't be those that it has at other thicknesses. The bare film that its change counts from is only metastable, 0.11 J/m² over one that has left the phase, in r²SCAN+rVV10. Some of its molecules are on no cation, and its levels depend on how those are turned, so they aren't compared.", "r²SCAN+rVV10": 181.8, "r²SCAN": 189.2, "PBEsol": 164.1, "LDA": 82.6, "one-shot HSE06": 219.2}], "agreement": {"margin": 3.0, "all methods": {"on_each_member's_sign": {"agree": 2, "disagree": 0}, "on_each_pair's_order": {"agree": 1, "disagree": 0}}, "r²SCAN against r²SCAN+rVV10": {"on_each_member's_sign": {"agree": 2, "disagree": 0}, "on_each_pair's_order": {"agree": 1, "disagree": 0}, "mean_difference": -15.3, "mean_absolute_difference_as_percent_of_the_mean_size": 7.6, "mean_absolute_difference_in_changes_between_members_as_percent_of_their_mean_size": 19.2}, "PBEsol against r²SCAN+rVV10": {"on_each_member's_sign": {"agree": 2, "disagree": 0}, "on_each_pair's_order": {"agree": 1, "disagree": 0}, "mean_difference": -41.8, "mean_absolute_difference_as_percent_of_the_mean_size": 13.9, "mean_absolute_difference_in_changes_between_members_as_percent_of_their_mean_size": 20.4}, "LDA against r²SCAN+rVV10": {"on_each_member's_sign": {"agree": 2, "disagree": 0}, "on_each_pair's_order": {"agree": 1, "disagree": 0}, "mean_difference": -75.9, "mean_absolute_difference_as_percent_of_the_mean_size": 25.3, "mean_absolute_difference_in_changes_between_members_as_percent_of_their_mean_size": 19.7}, "one-shot HSE06 against r²SCAN+rVV10": {"on_each_member's_sign": {"agree": 2, "disagree": 0}, "on_each_pair's_order": {"agree": 1, "disagree": 0}, "mean_difference": -8.8, "mean_absolute_difference_as_percent_of_the_mean_size": 15.4, "mean_absolute_difference_in_changes_between_members_as_percent_of_their_mean_size": 39.1}}}, {"quantity": "the energy of the change from the bare film, against free NH3 at 0 K, in eV for each (NH3 taken up)", "methods_and_checks": ["Single points, in VASP unless another code is named, on r²SCAN+rVV10 structures that the learned potential PET-MAD searched, at 0 K with static nuclei. One-shot HSE06 is HSE06's energy and levels on r²SCAN+rVV10's orbitals, without self-consistency. r²SCAN+rVV10's adsorption energies of water, with no vibrations, against 10 heats measured on oxides' powders: 39% off on average (our mark is 25%), and 10 are too large in size; the changes between them are 59% off (mark 50%), and 26 of 33 go the right way. This missed our marks. r²SCAN+rVV10's adsorption energies of water and ammonia, with no vibrations, against 6 from thermal desorption off single faces of TiO2 and MgO: 24% off on average (our mark is 25%), and 5 are too large in size; the changes between them are 40% off (mark 50%), and 6 of 6 go the right way. This met our marks. r²SCAN+rVV10's surface energies with water, against 7 measured on powders: 62% off on average (our mark is 25%), and 0 are too large in size; the changes between them are 92% off (mark 50%), and 13 of 17 go the right way. This missed our marks. A search with twice the effort, from another seed, found a lower form, by over 0.02 J/m², in 3 of 34 films with an ending or moved ions that keep their phase. The largest gain was 0.09 J/m², or 8% of their mean surface energy. The records give the forms so found, but a film with no such start may have missed as much."], "members": [{"member": "1 × (NH3 taken up) on each face", "note": "A film that we count as having left this phase is 0.06 J/m² lower in r²SCAN+rVV10. The bare film that its change counts from is only metastable, 0.11 J/m² over one that has left the phase, in r²SCAN+rVV10.", "r²SCAN+rVV10": -1.549, "r²SCAN": -1.421, "PBEsol": -1.425, "LDA": -1.755, "one-shot HSE06": -1.407}, {"member": "3 × (NH3 taken up) on each face", "note": "A film that we count as having left this phase is 0.19 J/m² lower in r²SCAN+rVV10. Any faces with which it leaves its phase are passed over, so its faces needn't be those that it has at other thicknesses. The bare film that its change counts from is only metastable, 0.11 J/m² over one that has left the phase, in r²SCAN+rVV10. Some of its molecules are on no cation, and its levels depend on how those are turned, so they aren't compared.", "r²SCAN+rVV10": -1.146, "r²SCAN": -0.982, "PBEsol": -0.976, "LDA": -1.339, "one-shot HSE06": -0.853}], "agreement": {"margin": 0.03, "all methods": {"on_each_member's_sign": {"agree": 2, "disagree": 0}, "on_each_pair's_order": {"agree": 1, "disagree": 0}}, "r²SCAN against r²SCAN+rVV10": {"on_each_member's_sign": {"agree": 2, "disagree": 0}, "on_each_pair's_order": {"agree": 1, "disagree": 0}, "mean_difference": 0.146, "mean_absolute_difference_as_percent_of_the_mean_size": 10.8, "mean_absolute_difference_in_changes_between_members_as_percent_of_their_mean_size": 8.9}, "PBEsol against r²SCAN+rVV10": {"on_each_member's_sign": {"agree": 2, "disagree": 0}, "on_each_pair's_order": {"agree": 1, "disagree": 0}, "mean_difference": 0.147, "mean_absolute_difference_as_percent_of_the_mean_size": 10.9, "mean_absolute_difference_in_changes_between_members_as_percent_of_their_mean_size": 11.4}, "LDA against r²SCAN+rVV10": {"on_each_member's_sign": {"agree": 2, "disagree": 0}, "on_each_pair's_order": {"agree": 1, "disagree": 0}, "mean_difference": -0.2, "mean_absolute_difference_as_percent_of_the_mean_size": 14.8, "mean_absolute_difference_in_changes_between_members_as_percent_of_their_mean_size": 3.2}, "one-shot HSE06 against r²SCAN+rVV10": {"on_each_member's_sign": {"agree": 2, "disagree": 0}, "on_each_pair's_order": {"agree": 1, "disagree": 0}, "mean_difference": 0.217, "mean_absolute_difference_as_percent_of_the_mean_size": 16.1, "mean_absolute_difference_in_changes_between_members_as_percent_of_their_mean_size": 37.5}}}, {"quantity": "the mean surface energy of its two faces, against free HF and H2O at 0 K, in J/m²", "methods_and_checks": ["Single points, in VASP unless another code is named, on r²SCAN+rVV10 structures that the learned potential PET-MAD searched, at 0 K with static nuclei. One-shot HSE06 is HSE06's energy and levels on r²SCAN+rVV10's orbitals, without self-consistency. It hasn't been checked against measurements. A search with twice the effort, from another seed, found a lower form, by over 0.02 J/m², in 3 of 34 films with an ending or moved ions that keep their phase. The largest gain was 0.09 J/m², or 8% of their mean surface energy. The records give the forms so found, but a film with no such start may have missed as much."], "members": [{"member": "1 × (O replaced by 2 F) on each face", "note": "A film that we count as having left this phase is 0.12 J/m² lower in r²SCAN+rVV10. Any faces with which it leaves its phase are passed over, so its faces needn't be those that it has at other thicknesses. The bare film that its change counts from is only metastable, 0.11 J/m² over one that has left the phase, in r²SCAN+rVV10.", "r²SCAN+rVV10": 0.537, "r²SCAN": 0.307, "PBEsol": 0.309, "LDA": 0.485, "one-shot HSE06": 0.223, "HSE06": 0.223}, {"member": "2 × (O replaced by 2 F) on each face", "note": "A film that we count as having left this phase is 0.02 J/m² lower in r²SCAN+rVV10. The bare film that its change counts from is only metastable, 0.11 J/m² over one that has left the phase, in r²SCAN+rVV10.", "r²SCAN+rVV10": -0.455, "r²SCAN": -0.656, "PBEsol": -0.537, "LDA": -0.474, "one-shot HSE06": -0.655}, {"member": "3 × (O replaced by 2 F) on each face", "note": "It was cut through a plane of cations, which left at least one face grooved or stepped, with its outer plane only partly filled. Its layers here are equal groups of cations in order of their heights as cut, and one may span two planes. It lies on another cut of the crystal than the one that breaks the fewest bonds, on which it ended higher or left its phase. Like films may lie on either cut, and a difference between them can be mainly due to that. The bare film that its change counts from lies on another cut of the crystal, so that change includes rearranging the film from one cut to the other. The bare film that its change counts from is only metastable, 0.11 J/m² over one that has left the phase, in r²SCAN+rVV10.", "r²SCAN+rVV10": -1.131, "r²SCAN": -1.291, "PBEsol": -1.087, "LDA": -1.201, "one-shot HSE06": -1.169}], "agreement": {"margin": 0.02, "all methods": {"on_each_member's_sign": {"agree": 3, "disagree": 0}, "on_each_pair's_order": {"agree": 3, "disagree": 0}}, "r²SCAN against r²SCAN+rVV10": {"on_each_member's_sign": {"agree": 3, "disagree": 0}, "on_each_pair's_order": {"agree": 3, "disagree": 0}, "mean_difference": -0.197, "mean_absolute_difference_as_percent_of_the_mean_size": 27.8, "mean_absolute_difference_in_changes_between_members_as_percent_of_their_mean_size": 4.2}, "PBEsol against r²SCAN+rVV10": {"on_each_member's_sign": {"agree": 3, "disagree": 0}, "on_each_pair's_order": {"agree": 3, "disagree": 0}, "mean_difference": -0.0887, "mean_absolute_difference_as_percent_of_the_mean_size": 16.7, "mean_absolute_difference_in_changes_between_members_as_percent_of_their_mean_size": 16.3}, "LDA against r²SCAN+rVV10": {"on_each_member's_sign": {"agree": 3, "disagree": 0}, "on_each_pair's_order": {"agree": 3, "disagree": 0}, "mean_difference": -0.047, "mean_absolute_difference_as_percent_of_the_mean_size": 6.6, "mean_absolute_difference_in_changes_between_members_as_percent_of_their_mean_size": 3.1}, "one-shot HSE06 against r²SCAN+rVV10": {"on_each_member's_sign": {"agree": 3, "disagree": 0}, "on_each_pair's_order": {"agree": 3, "disagree": 0}, "mean_difference": -0.184, "mean_absolute_difference_as_percent_of_the_mean_size": 26.0, "mean_absolute_difference_in_changes_between_members_as_percent_of_their_mean_size": 16.5}}}, {"quantity": "the film's energy over the compound's usual crystal, against free HF and H2O at 0 K, in meV per cation", "methods_and_checks": ["Single points, in VASP unless another code is named, on r²SCAN+rVV10 structures that the learned potential PET-MAD searched, at 0 K with static nuclei. One-shot HSE06 is HSE06's energy and levels on r²SCAN+rVV10's orbitals, without self-consistency. It hasn't been checked against measurements. A search with twice the effort, from another seed, found a lower form, by over 0.02 J/m², in 3 of 34 films with an ending or moved ions that keep their phase. The largest gain was 0.09 J/m², or 8% of their mean surface energy. The records give the forms so found, but a film with no such start may have missed as much."], "members": [{"member": "1 × (O replaced by 2 F) on each face", "note": "A film that we count as having left this phase is 0.12 J/m² lower in r²SCAN+rVV10. Any faces with which it leaves its phase are passed over, so its faces needn't be those that it has at other thicknesses. The bare film that its change counts from is only metastable, 0.11 J/m² over one that has left the phase, in r²SCAN+rVV10.", "r²SCAN+rVV10": 215.8, "r²SCAN": 168.3, "PBEsol": 167.8, "LDA": 194.6, "one-shot HSE06": 161.0, "HSE06": 159.7}, {"member": "2 × (O replaced by 2 F) on each face", "note": "A film that we count as having left this phase is 0.02 J/m² lower in r²SCAN+rVV10. The bare film that its change counts from is only metastable, 0.11 J/m² over one that has left the phase, in r²SCAN+rVV10.", "r²SCAN+rVV10": -70.5, "r²SCAN": -109.6, "PBEsol": -76.3, "LDA": -82.1, "one-shot HSE06": -92.4}, {"member": "3 × (O replaced by 2 F) on each face", "note": "It was cut through a plane of cations, which left at least one face grooved or stepped, with its outer plane only partly filled. Its layers here are equal groups of cations in order of their heights as cut, and one may span two planes. It lies on another cut of the crystal than the one that breaks the fewest bonds, on which it ended higher or left its phase. Like films may lie on either cut, and a difference between them can be mainly due to that. The bare film that its change counts from lies on another cut of the crystal, so that change includes rearranging the film from one cut to the other. The bare film that its change counts from is only metastable, 0.11 J/m² over one that has left the phase, in r²SCAN+rVV10.", "r²SCAN+rVV10": -265.6, "r²SCAN": -292.8, "PBEsol": -235.0, "LDA": -291.8, "one-shot HSE06": -240.8}], "agreement": {"margin": 3.0, "all methods": {"on_each_member's_sign": {"agree": 3, "disagree": 0}, "on_each_pair's_order": {"agree": 3, "disagree": 0}}, "r²SCAN against r²SCAN+rVV10": {"on_each_member's_sign": {"agree": 3, "disagree": 0}, "on_each_pair's_order": {"agree": 3, "disagree": 0}, "mean_difference": -37.9, "mean_absolute_difference_as_percent_of_the_mean_size": 20.6, "mean_absolute_difference_in_changes_between_members_as_percent_of_their_mean_size": 4.2}, "PBEsol against r²SCAN+rVV10": {"on_each_member's_sign": {"agree": 3, "disagree": 0}, "on_each_pair's_order": {"agree": 3, "disagree": 0}, "mean_difference": -7.73, "mean_absolute_difference_as_percent_of_the_mean_size": 15.3, "mean_absolute_difference_in_changes_between_members_as_percent_of_their_mean_size": 16.3}, "LDA against r²SCAN+rVV10": {"on_each_member's_sign": {"agree": 3, "disagree": 0}, "on_each_pair's_order": {"agree": 3, "disagree": 0}, "mean_difference": -19.7, "mean_absolute_difference_as_percent_of_the_mean_size": 10.7, "mean_absolute_difference_in_changes_between_members_as_percent_of_their_mean_size": 3.0}, "one-shot HSE06 against r²SCAN+rVV10": {"on_each_member's_sign": {"agree": 3, "disagree": 0}, "on_each_pair's_order": {"agree": 3, "disagree": 0}, "mean_difference": -17.3, "mean_absolute_difference_as_percent_of_the_mean_size": 18.4, "mean_absolute_difference_in_changes_between_members_as_percent_of_their_mean_size": 16.5}}}, {"quantity": "the energy of the change from the bare film, against free HF and H2O at 0 K, in eV for each (O replaced by 2 F)", "methods_and_checks": ["Single points, in VASP unless another code is named, on r²SCAN+rVV10 structures that the learned potential PET-MAD searched, at 0 K with static nuclei. One-shot HSE06 is HSE06's energy and levels on r²SCAN+rVV10's orbitals, without self-consistency. It hasn't been checked against measurements. A search with twice the effort, from another seed, found a lower form, by over 0.02 J/m², in 3 of 34 films with an ending or moved ions that keep their phase. The largest gain was 0.09 J/m², or 8% of their mean surface energy. The records give the forms so found, but a film with no such start may have missed as much."], "members": [{"member": "1 × (O replaced by 2 F) on each face", "note": "A film that we count as having left this phase is 0.12 J/m² lower in r²SCAN+rVV10. Any faces with which it leaves its phase are passed over, so its faces needn't be those that it has at other thicknesses. The bare film that its change counts from is only metastable, 0.11 J/m² over one that has left the phase, in r²SCAN+rVV10.", "r²SCAN+rVV10": -3.167, "r²SCAN": -3.114, "PBEsol": -2.899, "LDA": -3.12, "one-shot HSE06": -3.023, "HSE06": -3.028}, {"member": "2 × (O replaced by 2 F) on each face", "note": "A film that we count as having left this phase is 0.02 J/m² lower in r²SCAN+rVV10. The bare film that its change counts from is only metastable, 0.11 J/m² over one that has left the phase, in r²SCAN+rVV10.", "r²SCAN+rVV10": -2.729, "r²SCAN": -2.669, "PBEsol": -2.426, "LDA": -2.667, "one-shot HSE06": -2.525}, {"member": "3 × (O replaced by 2 F) on each face", "note": "It was cut through a plane of cations, which left at least one face grooved or stepped, with its outer plane only partly filled. Its layers here are equal groups of cations in order of their heights as cut, and one may span two planes. It lies on another cut of the crystal than the one that breaks the fewest bonds, on which it ended higher or left its phase. Like films may lie on either cut, and a difference between them can be mainly due to that. The bare film that its change counts from lies on another cut of the crystal, so that change includes rearranging the film from one cut to the other. The bare film that its change counts from is only metastable, 0.11 J/m² over one that has left the phase, in r²SCAN+rVV10.", "r²SCAN+rVV10": -2.339, "r²SCAN": -2.268, "PBEsol": -2.041, "LDA": -2.337, "one-shot HSE06": -2.079}], "agreement": {"margin": 0.03, "all methods": {"on_each_member's_sign": {"agree": 3, "disagree": 0}, "on_each_pair's_order": {"agree": 3, "disagree": 0}}, "r²SCAN against r²SCAN+rVV10": {"on_each_member's_sign": {"agree": 3, "disagree": 0}, "on_each_pair's_order": {"agree": 3, "disagree": 0}, "mean_difference": 0.0613, "mean_absolute_difference_as_percent_of_the_mean_size": 2.2, "mean_absolute_difference_in_changes_between_members_as_percent_of_their_mean_size": 2.2}, "PBEsol against r²SCAN+rVV10": {"on_each_member's_sign": {"agree": 3, "disagree": 0}, "on_each_pair's_order": {"agree": 3, "disagree": 0}, "mean_difference": 0.29, "mean_absolute_difference_as_percent_of_the_mean_size": 10.6, "mean_absolute_difference_in_changes_between_members_as_percent_of_their_mean_size": 4.2}, "LDA against r²SCAN+rVV10": {"on_each_member's_sign": {"agree": 3, "disagree": 0}, "on_each_pair's_order": {"agree": 3, "disagree": 0}, "mean_difference": 0.037, "mean_absolute_difference_as_percent_of_the_mean_size": 1.3, "mean_absolute_difference_in_changes_between_members_as_percent_of_their_mean_size": 7.2}, "one-shot HSE06 against r²SCAN+rVV10": {"on_each_member's_sign": {"agree": 3, "disagree": 0}, "on_each_pair's_order": {"agree": 3, "disagree": 0}, "mean_difference": 0.203, "mean_absolute_difference_as_percent_of_the_mean_size": 7.4, "mean_absolute_difference_in_changes_between_members_as_percent_of_their_mean_size": 14.0}}}, {"quantity": "the mean surface energy of its two faces, against free NH3 and H2O at 0 K, in J/m²", "methods_and_checks": ["Single points, in VASP unless another code is named, on r²SCAN+rVV10 structures that the learned potential PET-MAD searched, at 0 K with static nuclei. One-shot HSE06 is HSE06's energy and levels on r²SCAN+rVV10's orbitals, without self-consistency. It hasn't been checked against measurements. A search with twice the effort, from another seed, found a lower form, by over 0.02 J/m², in 3 of 34 films with an ending or moved ions that keep their phase. The largest gain was 0.09 J/m², or 8% of their mean surface energy. The records give the forms so found, but a film with no such start may have missed as much."], "members": [{"member": "1 × (O replaced by NH) on each face", "note": "The bare film that its change counts from is only metastable, 0.11 J/m² over one that has left the phase, in r²SCAN+rVV10.", "r²SCAN+rVV10": 2.305, "r²SCAN": 2.076, "PBEsol": 1.9, "LDA": 2.16, "one-shot HSE06": 1.911, "HSE06": 1.912}, {"member": "3 × (O replaced by NH) on each face", "note": "The bare film that its change counts from is only metastable, 0.11 J/m² over one that has left the phase, in r²SCAN+rVV10.", "r²SCAN+rVV10": 3.07, "r²SCAN": 2.867, "PBEsol": 2.621, "LDA": 2.879, "one-shot HSE06": 2.645, "HSE06": 2.648}, {"member": "1 × (3 O replaced by 2 N) on each face", "note": "A film that we count as having left this phase is 0.08 J/m² lower in r²SCAN+rVV10. The bare film that its change counts from is only metastable, 0.11 J/m² over one that has left the phase, in r²SCAN+rVV10.", "r²SCAN+rVV10": 3.84, "r²SCAN": 3.554, "PBEsol": 3.245, "LDA": 3.67, "one-shot HSE06": 3.246, "HSE06": 3.252}], "agreement": {"margin": 0.02, "all methods": {"on_each_member's_sign": {"agree": 3, "disagree": 0}, "on_each_pair's_order": {"agree": 3, "disagree": 0}}, "r²SCAN against r²SCAN+rVV10": {"on_each_member's_sign": {"agree": 3, "disagree": 0}, "on_each_pair's_order": {"agree": 3, "disagree": 0}, "mean_difference": -0.239, "mean_absolute_difference_as_percent_of_the_mean_size": 7.8, "mean_absolute_difference_in_changes_between_members_as_percent_of_their_mean_size": 5.4}, "PBEsol against r²SCAN+rVV10": {"on_each_member's_sign": {"agree": 3, "disagree": 0}, "on_each_pair's_order": {"agree": 3, "disagree": 0}, "mean_difference": -0.483, "mean_absolute_difference_as_percent_of_the_mean_size": 15.7, "mean_absolute_difference_in_changes_between_members_as_percent_of_their_mean_size": 12.4}, "LDA against r²SCAN+rVV10": {"on_each_member's_sign": {"agree": 3, "disagree": 0}, "on_each_pair's_order": {"agree": 3, "disagree": 0}, "mean_difference": -0.169, "mean_absolute_difference_as_percent_of_the_mean_size": 5.5, "mean_absolute_difference_in_changes_between_members_as_percent_of_their_mean_size": 3.0}, "one-shot HSE06 against r²SCAN+rVV10": {"on_each_member's_sign": {"agree": 3, "disagree": 0}, "on_each_pair's_order": {"agree": 3, "disagree": 0}, "mean_difference": -0.471, "mean_absolute_difference_as_percent_of_the_mean_size": 15.3, "mean_absolute_difference_in_changes_between_members_as_percent_of_their_mean_size": 13.0}, "HSE06 against r²SCAN+rVV10": {"on_each_member's_sign": {"agree": 3, "disagree": 0}, "on_each_pair's_order": {"agree": 3, "disagree": 0}, "mean_difference": -0.468, "mean_absolute_difference_as_percent_of_the_mean_size": 15.2, "mean_absolute_difference_in_changes_between_members_as_percent_of_their_mean_size": 12.7}}}, {"quantity": "the film's energy over the compound's usual crystal, against free NH3 and H2O at 0 K, in meV per cation", "methods_and_checks": ["Single points, in VASP unless another code is named, on r²SCAN+rVV10 structures that the learned potential PET-MAD searched, at 0 K with static nuclei. One-shot HSE06 is HSE06's energy and levels on r²SCAN+rVV10's orbitals, without self-consistency. It hasn't been checked against measurements. A search with twice the effort, from another seed, found a lower form, by over 0.02 J/m², in 3 of 34 films with an ending or moved ions that keep their phase. The largest gain was 0.09 J/m², or 8% of their mean surface energy. The records give the forms so found, but a film with no such start may have missed as much."], "members": [{"member": "1 × (O replaced by NH) on each face", "note": "The bare film that its change counts from is only metastable, 0.11 J/m² over one that has left the phase, in r²SCAN+rVV10.", "r²SCAN+rVV10": 726.1, "r²SCAN": 678.7, "PBEsol": 627.0, "LDA": 678.0, "one-shot HSE06": 648.1, "HSE06": 647.1}, {"member": "3 × (O replaced by NH) on each face", "note": "The bare film that its change counts from is only metastable, 0.11 J/m² over one that has left the phase, in r²SCAN+rVV10.", "r²SCAN+rVV10": 946.6, "r²SCAN": 906.9, "PBEsol": 835.0, "LDA": 885.3, "one-shot HSE06": 859.9, "HSE06": 859.5}, {"member": "1 × (3 O replaced by 2 N) on each face", "note": "A film that we count as having left this phase is 0.08 J/m² lower in r²SCAN+rVV10. The bare film that its change counts from is only metastable, 0.11 J/m² over one that has left the phase, in r²SCAN+rVV10.", "r²SCAN+rVV10": 1168.8, "r²SCAN": 1105.2, "PBEsol": 1015.1, "LDA": 1113.7, "one-shot HSE06": 1033.2, "HSE06": 1033.6}], "agreement": {"margin": 3.0, "all methods": {"on_each_member's_sign": {"agree": 3, "disagree": 0}, "on_each_pair's_order": {"agree": 3, "disagree": 0}}, "r²SCAN against r²SCAN+rVV10": {"on_each_member's_sign": {"agree": 3, "disagree": 0}, "on_each_pair's_order": {"agree": 3, "disagree": 0}, "mean_difference": -50.2, "mean_absolute_difference_as_percent_of_the_mean_size": 5.3, "mean_absolute_difference_in_changes_between_members_as_percent_of_their_mean_size": 5.4}, "PBEsol against r²SCAN+rVV10": {"on_each_member's_sign": {"agree": 3, "disagree": 0}, "on_each_pair's_order": {"agree": 3, "disagree": 0}, "mean_difference": -121.0, "mean_absolute_difference_as_percent_of_the_mean_size": 12.8, "mean_absolute_difference_in_changes_between_members_as_percent_of_their_mean_size": 12.3}, "LDA against r²SCAN+rVV10": {"on_each_member's_sign": {"agree": 3, "disagree": 0}, "on_each_pair's_order": {"agree": 3, "disagree": 0}, "mean_difference": -54.8, "mean_absolute_difference_as_percent_of_the_mean_size": 5.8, "mean_absolute_difference_in_changes_between_members_as_percent_of_their_mean_size": 3.0}, "one-shot HSE06 against r²SCAN+rVV10": {"on_each_member's_sign": {"agree": 3, "disagree": 0}, "on_each_pair's_order": {"agree": 3, "disagree": 0}, "mean_difference": -100.0, "mean_absolute_difference_as_percent_of_the_mean_size": 10.6, "mean_absolute_difference_in_changes_between_members_as_percent_of_their_mean_size": 13.0}, "HSE06 against r²SCAN+rVV10": {"on_each_member's_sign": {"agree": 3, "disagree": 0}, "on_each_pair's_order": {"agree": 3, "disagree": 0}, "mean_difference": -100.0, "mean_absolute_difference_as_percent_of_the_mean_size": 10.6, "mean_absolute_difference_in_changes_between_members_as_percent_of_their_mean_size": 12.7}}}, {"quantity": "the energy of the change from the bare film, against free NH3 and H2O at 0 K, in eV for each (O replaced by NH)", "methods_and_checks": ["Single points, in VASP unless another code is named, on r²SCAN+rVV10 structures that the learned potential PET-MAD searched, at 0 K with static nuclei. One-shot HSE06 is HSE06's energy and levels on r²SCAN+rVV10's orbitals, without self-consistency. It hasn't been checked against measurements. A search with twice the effort, from another seed, found a lower form, by over 0.02 J/m², in 3 of 34 films with an ending or moved ions that keep their phase. The largest gain was 0.09 J/m², or 8% of their mean surface energy. The records give the forms so found, but a film with no such start may have missed as much."], "members": [{"member": "1 × (O replaced by NH) on each face", "note": "The bare film that its change counts from is only metastable, 0.11 J/m² over one that has left the phase, in r²SCAN+rVV10.", "r²SCAN+rVV10": 0.916, "r²SCAN": 0.969, "PBEsol": 0.774, "LDA": 0.747, "one-shot HSE06": 0.874, "HSE06": 0.872}, {"member": "3 × (O replaced by NH) on each face", "note": "The bare film that its change counts from is only metastable, 0.11 J/m² over one that has left the phase, in r²SCAN+rVV10.", "r²SCAN+rVV10": 0.893, "r²SCAN": 0.932, "PBEsol": 0.813, "LDA": 0.802, "one-shot HSE06": 0.856, "HSE06": 0.857}], "agreement": {"margin": 0.03, "all methods": {"on_each_member's_sign": {"agree": 2, "disagree": 0}, "on_each_pair's_order": {"agree": 0, "disagree": 1}}, "r²SCAN against r²SCAN+rVV10": {"on_each_member's_sign": {"agree": 2, "disagree": 0}, "on_each_pair's_order": {"agree": 0, "disagree": 0, "too_close_to_tell": 1}, "mean_difference": 0.046, "mean_absolute_difference_as_percent_of_the_mean_size": 5.1, "mean_absolute_difference_in_changes_between_members_as_percent_of_their_mean_size": null}, "PBEsol against r²SCAN+rVV10": {"on_each_member's_sign": {"agree": 2, "disagree": 0}, "on_each_pair's_order": {"agree": 0, "disagree": 0, "too_close_to_tell": 1}, "mean_difference": -0.111, "mean_absolute_difference_as_percent_of_the_mean_size": 12.3, "mean_absolute_difference_in_changes_between_members_as_percent_of_their_mean_size": null}, "LDA against r²SCAN+rVV10": {"on_each_member's_sign": {"agree": 2, "disagree": 0}, "on_each_pair's_order": {"agree": 0, "disagree": 0, "too_close_to_tell": 1}, "mean_difference": -0.13, "mean_absolute_difference_as_percent_of_the_mean_size": 14.4, "mean_absolute_difference_in_changes_between_members_as_percent_of_their_mean_size": null}, "one-shot HSE06 against r²SCAN+rVV10": {"on_each_member's_sign": {"agree": 2, "disagree": 0}, "on_each_pair's_order": {"agree": 0, "disagree": 0, "too_close_to_tell": 1}, "mean_difference": -0.0395, "mean_absolute_difference_as_percent_of_the_mean_size": 4.4, "mean_absolute_difference_in_changes_between_members_as_percent_of_their_mean_size": null}, "HSE06 against r²SCAN+rVV10": {"on_each_member's_sign": {"agree": 2, "disagree": 0}, "on_each_pair's_order": {"agree": 0, "disagree": 0, "too_close_to_tell": 1}, "mean_difference": -0.04, "mean_absolute_difference_as_percent_of_the_mean_size": 4.4, "mean_absolute_difference_in_changes_between_members_as_percent_of_their_mean_size": null}}}, {"quantity": "the mean surface energy of its two faces, against free O2 at 0 K, in J/m²", "methods_and_checks": ["Single points, in VASP unless another code is named, on r²SCAN+rVV10 structures that the learned potential PET-MAD searched, at 0 K with static nuclei. One-shot HSE06 is HSE06's energy and levels on r²SCAN+rVV10's orbitals, without self-consistency. It hasn't been checked against measurements. A search with twice the effort, from another seed, found a lower form, by over 0.02 J/m², in 3 of 34 films with an ending or moved ions that keep their phase. The largest gain was 0.09 J/m², or 8% of their mean surface energy. The records give the forms so found, but a film with no such start may have missed as much."], "members": [{"member": "1 × (O added as a peroxide) on each face", "note": "The bare film that its change counts from is only metastable, 0.11 J/m² over one that has left the phase, in r²SCAN+rVV10.", "r²SCAN+rVV10": 1.693, "r²SCAN": 1.496, "PBEsol": 1.344, "LDA": 1.466, "one-shot HSE06": 1.439, "HSE06": 1.435}, {"member": "3 × (O added as a peroxide) on each face", "note": "The bare film that its change counts from is only metastable, 0.11 J/m² over one that has left the phase, in r²SCAN+rVV10.", "r²SCAN+rVV10": 2.23, "r²SCAN": 2.119, "PBEsol": 1.829, "LDA": 1.714, "one-shot HSE06": 2.169}], "agreement": {"margin": 0.02, "all methods": {"on_each_member's_sign": {"agree": 2, "disagree": 0}, "on_each_pair's_order": {"agree": 1, "disagree": 0}}, "r²SCAN against r²SCAN+rVV10": {"on_each_member's_sign": {"agree": 2, "disagree": 0}, "on_each_pair's_order": {"agree": 1, "disagree": 0}, "mean_difference": -0.154, "mean_absolute_difference_as_percent_of_the_mean_size": 7.9, "mean_absolute_difference_in_changes_between_members_as_percent_of_their_mean_size": 16.0}, "PBEsol against r²SCAN+rVV10": {"on_each_member's_sign": {"agree": 2, "disagree": 0}, "on_each_pair's_order": {"agree": 1, "disagree": 0}, "mean_difference": -0.375, "mean_absolute_difference_as_percent_of_the_mean_size": 19.1, "mean_absolute_difference_in_changes_between_members_as_percent_of_their_mean_size": 9.7}, "LDA against r²SCAN+rVV10": {"on_each_member's_sign": {"agree": 2, "disagree": 0}, "on_each_pair's_order": {"agree": 1, "disagree": 0}, "mean_difference": -0.372, "mean_absolute_difference_as_percent_of_the_mean_size": 18.9, "mean_absolute_difference_in_changes_between_members_as_percent_of_their_mean_size": 53.8}, "one-shot HSE06 against r²SCAN+rVV10": {"on_each_member's_sign": {"agree": 2, "disagree": 0}, "on_each_pair's_order": {"agree": 1, "disagree": 0}, "mean_difference": -0.157, "mean_absolute_difference_as_percent_of_the_mean_size": 8.0, "mean_absolute_difference_in_changes_between_members_as_percent_of_their_mean_size": 35.9}}}, {"quantity": "the film's energy over the compound's usual crystal, against free O2 at 0 K, in meV per cation", "methods_and_checks": ["Single points, in VASP unless another code is named, on r²SCAN+rVV10 structures that the learned potential PET-MAD searched, at 0 K with static nuclei. One-shot HSE06 is HSE06's energy and levels on r²SCAN+rVV10's orbitals, without self-consistency. It hasn't been checked against measurements. A search with twice the effort, from another seed, found a lower form, by over 0.02 J/m², in 3 of 34 films with an ending or moved ions that keep their phase. The largest gain was 0.09 J/m², or 8% of their mean surface energy. The records give the forms so found, but a film with no such start may have missed as much."], "members": [{"member": "1 × (O added as a peroxide) on each face", "note": "The bare film that its change counts from is only metastable, 0.11 J/m² over one that has left the phase, in r²SCAN+rVV10.", "r²SCAN+rVV10": 549.3, "r²SCAN": 511.3, "PBEsol": 466.5, "LDA": 477.9, "one-shot HSE06": 511.9, "HSE06": 509.5}, {"member": "3 × (O added as a peroxide) on each face", "note": "The bare film that its change counts from is only metastable, 0.11 J/m² over one that has left the phase, in r²SCAN+rVV10.", "r²SCAN+rVV10": 704.3, "r²SCAN": 691.1, "PBEsol": 606.4, "LDA": 549.3, "one-shot HSE06": 722.5}], "agreement": {"margin": 3.0, "all methods": {"on_each_member's_sign": {"agree": 2, "disagree": 0}, "on_each_pair's_order": {"agree": 1, "disagree": 0}}, "r²SCAN against r²SCAN+rVV10": {"on_each_member's_sign": {"agree": 2, "disagree": 0}, "on_each_pair's_order": {"agree": 1, "disagree": 0}, "mean_difference": -25.6, "mean_absolute_difference_as_percent_of_the_mean_size": 4.1, "mean_absolute_difference_in_changes_between_members_as_percent_of_their_mean_size": 16.0}, "PBEsol against r²SCAN+rVV10": {"on_each_member's_sign": {"agree": 2, "disagree": 0}, "on_each_pair's_order": {"agree": 1, "disagree": 0}, "mean_difference": -90.3, "mean_absolute_difference_as_percent_of_the_mean_size": 14.4, "mean_absolute_difference_in_changes_between_members_as_percent_of_their_mean_size": 9.7}, "LDA against r²SCAN+rVV10": {"on_each_member's_sign": {"agree": 2, "disagree": 0}, "on_each_pair's_order": {"agree": 1, "disagree": 0}, "mean_difference": -113.0, "mean_absolute_difference_as_percent_of_the_mean_size": 18.1, "mean_absolute_difference_in_changes_between_members_as_percent_of_their_mean_size": 53.9}, "one-shot HSE06 against r²SCAN+rVV10": {"on_each_member's_sign": {"agree": 2, "disagree": 0}, "on_each_pair's_order": {"agree": 1, "disagree": 0}, "mean_difference": -9.6, "mean_absolute_difference_as_percent_of_the_mean_size": 4.4, "mean_absolute_difference_in_changes_between_members_as_percent_of_their_mean_size": 35.9}}}, {"quantity": "the energy of the change from the bare film, against free O2 at 0 K, in eV for each (O added as a peroxide)", "methods_and_checks": ["Single points, in VASP unless another code is named, on r²SCAN+rVV10 structures that the learned potential PET-MAD searched, at 0 K with static nuclei. One-shot HSE06 is HSE06's energy and levels on r²SCAN+rVV10's orbitals, without self-consistency. It hasn't been checked against measurements. A search with twice the effort, from another seed, found a lower form, by over 0.02 J/m², in 3 of 34 films with an ending or moved ions that keep their phase. The largest gain was 0.09 J/m², or 8% of their mean surface energy. The records give the forms so found, but a film with no such start may have missed as much."], "members": [{"member": "1 × (O added as a peroxide) on each face", "note": "The bare film that its change counts from is only metastable, 0.11 J/m² over one that has left the phase, in r²SCAN+rVV10.", "r²SCAN+rVV10": -0.498, "r²SCAN": -0.37, "PBEsol": -0.51, "LDA": -0.854, "one-shot HSE06": -0.216, "HSE06": -0.229}, {"member": "3 × (O added as a peroxide) on each face", "note": "The bare film that its change counts from is only metastable, 0.11 J/m² over one that has left the phase, in r²SCAN+rVV10.", "r²SCAN+rVV10": 0.247, "r²SCAN": 0.356, "PBEsol": 0.203, "LDA": -0.094, "one-shot HSE06": 0.489}], "agreement": {"margin": 0.03, "all methods": {"on_each_member's_sign": {"agree": 1, "disagree": 1}, "on_each_pair's_order": {"agree": 1, "disagree": 0}}, "r²SCAN against r²SCAN+rVV10": {"on_each_member's_sign": {"agree": 2, "disagree": 0}, "on_each_pair's_order": {"agree": 1, "disagree": 0}, "mean_difference": 0.118, "mean_absolute_difference_as_percent_of_the_mean_size": 31.8, "mean_absolute_difference_in_changes_between_members_as_percent_of_their_mean_size": 2.6}, "PBEsol against r²SCAN+rVV10": {"on_each_member's_sign": {"agree": 2, "disagree": 0}, "on_each_pair's_order": {"agree": 1, "disagree": 0}, "mean_difference": -0.028, "mean_absolute_difference_as_percent_of_the_mean_size": 7.5, "mean_absolute_difference_in_changes_between_members_as_percent_of_their_mean_size": 4.3}, "LDA against r²SCAN+rVV10": {"on_each_member's_sign": {"agree": 1, "disagree": 1}, "on_each_pair's_order": {"agree": 1, "disagree": 0}, "mean_difference": -0.348, "mean_absolute_difference_as_percent_of_the_mean_size": 93.6, "mean_absolute_difference_in_changes_between_members_as_percent_of_their_mean_size": 2.0}, "one-shot HSE06 against r²SCAN+rVV10": {"on_each_member's_sign": {"agree": 2, "disagree": 0}, "on_each_pair's_order": {"agree": 1, "disagree": 0}, "mean_difference": 0.262, "mean_absolute_difference_as_percent_of_the_mean_size": 70.3, "mean_absolute_difference_in_changes_between_members_as_percent_of_their_mean_size": 5.4}}}]}